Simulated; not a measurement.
{"material": "Be in Ir at 900 K", "family": "solutes at the grain boundaries of liners, plugs and other chip metals", "design": {"metal": "Ir", "solute": "Be", "kelvin": 900}, "subject": "A solute's segregation to high-angle grain boundaries of a metal", "method": "The DFT code: r²SCAN with PAW at 420 eV and Gaussian smearing of 0.2 eV, extrapolated to none, with spin where the host is Co, and a starting spin on solutes that may keep one. One solute lies in a crystal of 96 to 128 atoms, or at one of three high-angle boundaries in a periodic bicrystal of 80 to 112. The learned potential PET-OMat (or PET-MAD, for Ti, and for O and F in Co, Mo and W) picks up to four sites at each, and DFT relaxes them. The boundaries' widths, the harmonic vibrations and the thermal expansion come from such a potential. White and Coghlan's isotherm combines the sites. Each energy is corrected, from DFT's stress, for the strain that the cell would release if the grain could swell or the boundary widen. The boundary's stiffness is the potential's.", "check_against_measurements": {"summary": "No usable free energy of one solute was found measured in any of these metals, so the checks are on others. On fourteen pairs in Cu, Ni, Al, Pt and Nb, the change between two solutes was 0.28 eV off, against 0.46 for predicting no change, and on ten in Fe it was 0.55 against 0.35, mostly since P and S were 1.1 and 0.7 eV too strong, with nearly every large change in the right direction. The measured values were about 0.6 of ours, so the error grows with the strength. Four pairs in hcp metals were checked, which is too few for a verdict. Ca and Y in Mg (−0.37 and −0.25 eV) were near the −0.32 and −0.27 that we derived from single boundaries' profiles (Mouhib 2024, whose own value from the peak is about −0.16, and Robson 2016). Co and Cr in Zr were too strong by 1.2 and 0.5 eV, against tracer diffusion's −0.07 and 0 (Corvalán Moya 2007), and the cause is unchecked. In an as-grown Ru film, which needn't be at equilibrium, one impurity that segregates in our calculation wasn't enriched at the boundaries (Wang and co-workers). Nothing checks the deepest site or the added volume, and the clean boundaries' energies, which the reports print, failed a check against hot metals, by threefold in W and Mo.", "properties": {"free energy of segregation to the boundaries": {"bar": "unchecked", "least_change_taken_as_resolved": "0.7 eV"}}, "failed": {"a clean boundary's energy": "an error in a change of 0.60 in the logarithm, against a bar of 0.30 and 0.50 for predicting no change"}}, "limits": "Three ordered boundaries stand for a polycrystal's. The sites fill independently, so solutes neither attract nor repel one another, beyond their own images 5 to 10 Å away. Whether the solute would dissolve or precipitate isn't tested. A site is set aside if the boundary rebuilds around it and stays so without the solute. In the small cell one grain can slide about 1 Å towards a solute. Such sites are kept, and their number is rough. A solute with no preference comes out near −0.05 eV, since the sites that are counted can make several monolayers. The boundaries in Ti, hcp Co and Au include twins or other boundaries of low energy, since some that are more general rebuild in the potential. r²SCAN in the DFT code gives hcp Co a fault of −75 mJ/m², against a measured 27 (Korner 1983), and magnetises Pd, which is held nonmagnetic here. The causes are unchecked. A solute with spin starts from one state in each cell, and no lower one is sought. In test cells of non-magnetic metals, of which only Cu's had a grain boundary, other starts lowered none by more than 0.13 eV, except Co in Au (0.7 eV). At the twist boundaries of Ti and hcp Co, the k-mesh lacks some of the cell's symmetry along its long axis, which the DFT code may warn of. The effect wasn't measured.", "values": [{"property": "volume that one dissolved atom adds", "value": -3.716, "unit": "Å³"}, {"property": "free energy of segregation to the boundaries", "value": -0.61, "unit": "eV"}, {"property": "segregation energy at the deepest site that was calculated", "value": -1.108, "unit": "eV"}], "free_energy_of_segregation_eV_by_kelvin": {"400": -0.811, "500": -0.77, "600": -0.729, "700": -0.688, "800": -0.649, "900": -0.61}, "report": "Ir is fcc here, with a = 3.844 Å and a bulk modulus of 377 GPa.\nIn the grain, Be (in place of one Ir, 12 neighbours at 2.69 Å and the next at 3.83) changes the volume by -3.72 Å³, or -26% of one Ir atom's. The learned potential PET-OMat relaxed that cell, and r²SCAN relaxed it further.\nThe energy to move one Be from the grain to each site, without vibrations, so that a negative one attracts it. The learned potential PET-OMat picked and first relaxed these sites, and r²SCAN in the DFT code relaxed them further wherever its forces asked for that. A site's number names a place in that clean boundary, and is the same for every solute in this metal. Its count can take in other sites that are nearly alike.\n  Σ5(210) tilt, clean 1.67 J/m² at 0 K:\n    -1.11 eV, counted as 6.1 sites/nm² (interstitial, 9 neighbours at 2.24–2.72 Å and the next at 3.14)\n    -0.80 eV, counted as 6.1 sites/nm² (in place of one Ir, 0.1 Å from site 2, 10 neighbours at 2.32–2.92 Å and the next at 3.59)\n    -0.61 eV, counted as 6.1 sites/nm² (in place of one Ir, 0.1 Å from site 1, 10 neighbours at 2.33–2.96 Å and the next at 3.56)\n  Σ9(221) tilt, clean 1.33 J/m² at 0 K:\n    -1.00 eV, counted as 9.0 sites/nm² (interstitial, with like sites only 2.72 Å apart, 8 neighbours at 2.15–2.51 Å and the next at 3.35)\n  Σ5(100) twist, clean 1.35 J/m² at 0 K:\n    -0.36 eV, counted as 21.7 sites/nm² (in place of one Ir, 0.1 Å from site 1, with like sites only 2.50 Å apart, 10 neighbours at 2.40–2.76 Å and the next at 3.61)\n    -0.19 eV, counted as 10.8 sites/nm² (interstitial, with like sites only 2.57 Å apart, 8 neighbours at 2.13–2.46 Å and the next at 3.03)\n    -0.09 eV, counted as 21.7 sites/nm² (in place of one Ir, 0.1 Å from site 3, with like sites only 2.70 Å apart, 12 neighbours at 2.50–2.82 Å and the next at 3.73)\nTo the three boundaries together, at 900 K and a quarter of a monolayer, the free energy of segregation is -0.61 eV. It would be -0.87 without the vibrations and thermal expansion, which are the learned potential's, on the structures that it relaxed.\nThe isotherm gives every solute a lone atom's energy, even on neighbouring sites. If only every second one could fill where like sites are marked as close, and no site but those listed, the free energy would be -0.51 eV.", "cells": [{"cell": "clean grain", "k_mesh": [6, 6, 6], "energy_eV": -1290461.7079003535, "stress_GPa": [[-0.1337, -0.0, -0.0], [-0.0, -0.1337, 0.0], [-0.0, 0.0, -0.1337]], "total_site_moment_bohr_magnetons": 0.0, "start_made_by": "the ideal lattice", "start_angstrom": {"symbols": ["Ir", "Ir", "Ir", "Ir", "Ir", "Ir", "Ir", "Ir", "Ir", "Ir", "Ir", "Ir", "Ir", "Ir", "Ir", "Ir", "Ir", "Ir", "Ir", "Ir", "Ir", "Ir", "Ir", "Ir", "Ir", "Ir", "Ir", "Ir", "Ir", "Ir", "Ir", "Ir", "Ir", "Ir", "Ir", "Ir", "Ir", "Ir", "Ir", "Ir", "Ir", "Ir", "Ir", "Ir", "Ir", "Ir", "Ir", "Ir", "Ir", "Ir", "Ir", "Ir", "Ir", "Ir", "Ir", "Ir", "Ir", "Ir", "Ir", "Ir", "Ir", "Ir", "Ir", "Ir", "Ir", "Ir", "Ir", "Ir", "Ir", "Ir", "Ir", "Ir", "Ir", "Ir", "Ir", "Ir", "Ir", "Ir", "Ir", "Ir", "Ir", "Ir", "Ir", "Ir", "Ir", "Ir", "Ir", "Ir", "Ir", "Ir", "Ir", "Ir", "Ir", "Ir", "Ir", "Ir", "Ir", "Ir", "Ir", "Ir", "Ir", "Ir", "Ir", "Ir", "Ir", "Ir", "Ir", "Ir"], "cell": [[11.5329, 0.0, 0.0], [0.0, 11.5329, 0.0], [0.0, 0.0, 11.5329]], "positions": [[0.0, 0.0, 0.0], [0.0, 1.92215, 1.92215], [1.92215, 0.0, 1.92215], [1.92215, 1.92215, 0.0], [0.0, 0.0, 3.8443], [0.0, 1.92215, 5.76645], [1.92215, 0.0, 5.76645], [1.92215, 1.92215, 3.8443], [0.0, 0.0, 7.6886], [0.0, 1.92215, 9.61075], [1.92215, 0.0, 9.61075], [1.92215, 1.92215, 7.6886], [0.0, 3.8443, 0.0], [0.0, 5.76645, 1.92215], [1.92215, 3.8443, 1.92215], [1.92215, 5.76645, 0.0], [0.0, 3.8443, 3.8443], [0.0, 5.76645, 5.76645], [1.92215, 3.8443, 5.76645], [1.92215, 5.76645, 3.8443], [0.0, 3.8443, 7.6886], [0.0, 5.76645, 9.61075], [1.92215, 3.8443, 9.61075], [1.92215, 5.76645, 7.6886], [0.0, 7.6886, 0.0], [0.0, 9.61075, 1.92215], [1.92215, 7.6886, 1.92215], [1.92215, 9.61075, 0.0], [0.0, 7.6886, 3.8443], [0.0, 9.61075, 5.76645], [1.92215, 7.6886, 5.76645], [1.92215, 9.61075, 3.8443], [0.0, 7.6886, 7.6886], [0.0, 9.61075, 9.61075], [1.92215, 7.6886, 9.61075], [1.92215, 9.61075, 7.6886], [3.8443, 0.0, 0.0], [3.8443, 1.92215, 1.92215], [5.76645, 0.0, 1.92215], [5.76645, 1.92215, 0.0], [3.8443, 0.0, 3.8443], [3.8443, 1.92215, 5.76645], [5.76645, 0.0, 5.76645], [5.76645, 1.92215, 3.8443], [3.8443, 0.0, 7.6886], [3.8443, 1.92215, 9.61075], [5.76645, 0.0, 9.61075], [5.76645, 1.92215, 7.6886], [3.8443, 3.8443, 0.0], [3.8443, 5.76645, 1.92215], [5.76645, 3.8443, 1.92215], [5.76645, 5.76645, 0.0], [3.8443, 3.8443, 3.8443], [3.8443, 5.76645, 5.76645], [5.76645, 3.8443, 5.76645], [5.76645, 5.76645, 3.8443], [3.8443, 3.8443, 7.6886], [3.8443, 5.76645, 9.61075], [5.76645, 3.8443, 9.61075], [5.76645, 5.76645, 7.6886], [3.8443, 7.6886, 0.0], [3.8443, 9.61075, 1.92215], [5.76645, 7.6886, 1.92215], [5.76645, 9.61075, 0.0], [3.8443, 7.6886, 3.8443], [3.8443, 9.61075, 5.76645], [5.76645, 7.6886, 5.76645], [5.76645, 9.61075, 3.8443], [3.8443, 7.6886, 7.6886], [3.8443, 9.61075, 9.61075], [5.76645, 7.6886, 9.61075], [5.76645, 9.61075, 7.6886], [7.6886, 0.0, 0.0], [7.6886, 1.92215, 1.92215], [9.61075, 0.0, 1.92215], [9.61075, 1.92215, 0.0], [7.6886, 0.0, 3.8443], [7.6886, 1.92215, 5.76645], [9.61075, 0.0, 5.76645], [9.61075, 1.92215, 3.8443], [7.6886, 0.0, 7.6886], [7.6886, 1.92215, 9.61075], [9.61075, 0.0, 9.61075], [9.61075, 1.92215, 7.6886], [7.6886, 3.8443, 0.0], [7.6886, 5.76645, 1.92215], [9.61075, 3.8443, 1.92215], [9.61075, 5.76645, 0.0], [7.6886, 3.8443, 3.8443], [7.6886, 5.76645, 5.76645], [9.61075, 3.8443, 5.76645], [9.61075, 5.76645, 3.8443], [7.6886, 3.8443, 7.6886], [7.6886, 5.76645, 9.61075], [9.61075, 3.8443, 9.61075], [9.61075, 5.76645, 7.6886], [7.6886, 7.6886, 0.0], [7.6886, 9.61075, 1.92215], [9.61075, 7.6886, 1.92215], [9.61075, 9.61075, 0.0], [7.6886, 7.6886, 3.8443], [7.6886, 9.61075, 5.76645], [9.61075, 7.6886, 5.76645], [9.61075, 9.61075, 3.8443], [7.6886, 7.6886, 7.6886], [7.6886, 9.61075, 9.61075], [9.61075, 7.6886, 9.61075], [9.61075, 9.61075, 7.6886]]}, "relaxed_by_dft_angstrom": {"symbols": ["Ir", "Ir", "Ir", "Ir", "Ir", "Ir", "Ir", "Ir", "Ir", "Ir", "Ir", "Ir", "Ir", "Ir", "Ir", "Ir", "Ir", "Ir", "Ir", "Ir", "Ir", "Ir", "Ir", "Ir", "Ir", "Ir", "Ir", "Ir", "Ir", "Ir", "Ir", "Ir", "Ir", "Ir", "Ir", "Ir", "Ir", "Ir", "Ir", "Ir", "Ir", "Ir", "Ir", "Ir", "Ir", "Ir", "Ir", "Ir", "Ir", "Ir", "Ir", "Ir", "Ir", "Ir", "Ir", "Ir", "Ir", "Ir", "Ir", "Ir", "Ir", "Ir", "Ir", "Ir", "Ir", "Ir", "Ir", "Ir", "Ir", "Ir", "Ir", "Ir", "Ir", "Ir", "Ir", "Ir", "Ir", "Ir", "Ir", "Ir", "Ir", "Ir", "Ir", "Ir", "Ir", "Ir", "Ir", "Ir", "Ir", "Ir", "Ir", "Ir", "Ir", "Ir", "Ir", "Ir", "Ir", "Ir", "Ir", "Ir", "Ir", "Ir", "Ir", "Ir", "Ir", "Ir", "Ir", "Ir"], "cell": [[11.5329, 0.0, 0.0], [0.0, 11.5329, 0.0], [0.0, 0.0, 11.5329]], "positions": [[-0.0, -0.0, -0.0], [-0.0, 1.92215, 1.92215], [1.92215, -0.0, 1.92215], [1.92215, 1.92215, -0.0], [-0.0, -0.0, 3.8443], [-0.0, 1.92215, 5.76645], [1.92215, -0.0, 5.76645], [1.92215, 1.92215, 3.8443], [-0.0, -0.0, 7.6886], [-0.0, 1.92215, 9.61075], [1.92215, -0.0, 9.61075], [1.92215, 1.92215, 7.6886], [-0.0, 3.8443, -0.0], [-0.0, 5.76645, 1.92215], [1.92215, 3.8443, 1.92215], [1.92215, 5.76645, -0.0], [-0.0, 3.8443, 3.8443], [-0.0, 5.76645, 5.76645], [1.92215, 3.8443, 5.76645], [1.92215, 5.76645, 3.8443], [-0.0, 3.8443, 7.6886], [-0.0, 5.76645, 9.61075], [1.92215, 3.8443, 9.61075], [1.92215, 5.76645, 7.6886], [-0.0, 7.6886, -0.0], [-0.0, 9.61075, 1.92215], [1.92215, 7.6886, 1.92215], [1.92215, 9.61075, -0.0], [-0.0, 7.6886, 3.8443], [-0.0, 9.61075, 5.76645], [1.92215, 7.6886, 5.76645], [1.92215, 9.61075, 3.8443], [-0.0, 7.6886, 7.6886], [-0.0, 9.61075, 9.61075], [1.92215, 7.6886, 9.61075], [1.92215, 9.61075, 7.6886], [3.8443, -0.0, -0.0], [3.8443, 1.92215, 1.92215], [5.76645, -0.0, 1.92215], [5.76645, 1.92215, -0.0], [3.8443, -0.0, 3.8443], [3.8443, 1.92215, 5.76645], [5.76645, -0.0, 5.76645], [5.76645, 1.92215, 3.8443], [3.8443, -0.0, 7.6886], [3.8443, 1.92215, 9.61075], [5.76645, -0.0, 9.61075], [5.76645, 1.92215, 7.6886], [3.8443, 3.8443, -0.0], [3.8443, 5.76645, 1.92215], [5.76645, 3.8443, 1.92215], [5.76645, 5.76645, -0.0], [3.8443, 3.8443, 3.8443], [3.8443, 5.76645, 5.76645], [5.76645, 3.8443, 5.76645], [5.76645, 5.76645, 3.8443], [3.8443, 3.8443, 7.6886], [3.8443, 5.76645, 9.61075], [5.76645, 3.8443, 9.61075], [5.76645, 5.76645, 7.6886], [3.8443, 7.6886, -0.0], [3.8443, 9.61075, 1.92215], [5.76645, 7.6886, 1.92215], [5.76645, 9.61075, -0.0], [3.8443, 7.6886, 3.8443], [3.8443, 9.61075, 5.76645], [5.76645, 7.6886, 5.76645], [5.76645, 9.61075, 3.8443], [3.8443, 7.6886, 7.6886], [3.8443, 9.61075, 9.61075], [5.76645, 7.6886, 9.61075], [5.76645, 9.61075, 7.6886], [7.6886, -0.0, -0.0], [7.6886, 1.92215, 1.92215], [9.61075, -0.0, 1.92215], [9.61075, 1.92215, -0.0], [7.6886, -0.0, 3.8443], [7.6886, 1.92215, 5.76645], [9.61075, -0.0, 5.76645], [9.61075, 1.92215, 3.8443], [7.6886, -0.0, 7.6886], [7.6886, 1.92215, 9.61075], [9.61075, -0.0, 9.61075], [9.61075, 1.92215, 7.6886], [7.6886, 3.8443, -0.0], [7.6886, 5.76645, 1.92215], [9.61075, 3.8443, 1.92215], [9.61075, 5.76645, -0.0], [7.6886, 3.8443, 3.8443], [7.6886, 5.76645, 5.76645], [9.61075, 3.8443, 5.76645], [9.61075, 5.76645, 3.8443], [7.6886, 3.8443, 7.6886], [7.6886, 5.76645, 9.61075], [9.61075, 3.8443, 9.61075], [9.61075, 5.76645, 7.6886], [7.6886, 7.6886, -0.0], [7.6886, 9.61075, 1.92215], [9.61075, 7.6886, 1.92215], [9.61075, 9.61075, -0.0], [7.6886, 7.6886, 3.8443], [7.6886, 9.61075, 5.76645], [9.61075, 7.6886, 5.76645], [9.61075, 9.61075, 3.8443], [7.6886, 7.6886, 7.6886], [7.6886, 9.61075, 9.61075], [9.61075, 7.6886, 9.61075], [9.61075, 9.61075, 7.6886]]}}, {"cell": "grain with one Be", "site": "in place of one Ir, 12 neighbours at 2.69 Å and the next at 3.83", "energy_from_the_grain_eV": 0.0, "k_mesh": [6, 6, 6], "energy_eV": -1278606.5971886273, "stress_GPa": [[0.7806, -0.0, -0.0], [-0.0, 0.7806, -0.0], [-0.0, -0.0, 0.7806]], "total_site_moment_bohr_magnetons": 0.0, "start_made_by": "relaxation in the learned potential PET-OMat", "start_angstrom": {"symbols": ["Be", "Ir", "Ir", "Ir", "Ir", "Ir", "Ir", "Ir", "Ir", "Ir", "Ir", "Ir", "Ir", "Ir", "Ir", "Ir", "Ir", "Ir", "Ir", "Ir", "Ir", "Ir", "Ir", "Ir", "Ir", "Ir", "Ir", "Ir", "Ir", "Ir", "Ir", "Ir", "Ir", "Ir", "Ir", "Ir", "Ir", "Ir", "Ir", "Ir", "Ir", "Ir", "Ir", "Ir", "Ir", "Ir", "Ir", "Ir", "Ir", "Ir", "Ir", "Ir", "Ir", "Ir", "Ir", "Ir", "Ir", "Ir", "Ir", "Ir", "Ir", "Ir", "Ir", "Ir", "Ir", "Ir", "Ir", "Ir", "Ir", "Ir", "Ir", "Ir", "Ir", "Ir", "Ir", "Ir", "Ir", "Ir", "Ir", "Ir", "Ir", "Ir", "Ir", "Ir", "Ir", "Ir", "Ir", "Ir", "Ir", "Ir", "Ir", "Ir", "Ir", "Ir", "Ir", "Ir", "Ir", "Ir", "Ir", "Ir", "Ir", "Ir", "Ir", "Ir", "Ir", "Ir", "Ir", "Ir"], "cell": [[11.5329, 0.0, 0.0], [0.0, 11.5329, 0.0], [0.0, 0.0, 11.5329]], "positions": [[0.001142, 0.002503, 0.005775], [0.001142, 1.903119, 1.906391], [1.901758, 0.002503, 1.906391], [1.901758, 1.903119, 0.005775], [0.001142, 0.002503, 3.833569], [0.001142, 1.92349, 5.772225], [1.922129, 0.002503, 5.772225], [1.922498, 1.923859, 3.846166], [0.001142, 0.002503, 7.710881], [0.001142, 1.903119, 9.63806], [1.901758, 0.002503, 9.63806], [1.922498, 1.923859, 7.698284], [0.001142, 3.830297, 0.005775], [0.001142, 5.768953, 1.926762], [1.922498, 3.842894, 1.927131], [1.922129, 5.768953, 0.005775], [0.001142, 3.844217, 3.847489], [0.001142, 5.768953, 5.772225], [1.925416, 3.847281, 5.772225], [1.925416, 5.768953, 3.850553], [0.001142, 3.844217, 7.696961], [0.001142, 5.768953, 9.617688], [1.922498, 3.842894, 9.617319], [1.925416, 5.768953, 7.693897], [0.001142, 7.707609, 0.005775], [0.001142, 9.634788, 1.906391], [1.922498, 7.695012, 1.927131], [1.901758, 9.634788, 0.005775], [0.001142, 7.69369, 3.847489], [0.001142, 9.614416, 5.772225], [1.925416, 7.690626, 5.772225], [1.922498, 9.614047, 3.846166], [0.001142, 7.69369, 7.696961], [0.001142, 9.634788, 9.63806], [1.922498, 7.695012, 9.617319], [1.922498, 9.614047, 7.698284], [3.828936, 0.002503, 0.005775], [3.841533, 1.923859, 1.927131], [5.767592, 0.002503, 1.926762], [5.767592, 1.92349, 0.005775], [3.842856, 0.002503, 3.847489], [3.84592, 1.926777, 5.772225], [5.767592, 0.002503, 5.772225], [5.767592, 1.926777, 3.850553], [3.842856, 0.002503, 7.696961], [3.841533, 1.923859, 9.617319], [5.767592, 0.002503, 9.617688], [5.767592, 1.926777, 7.693897], [3.842856, 3.844217, 0.005775], [3.84592, 5.768953, 1.930049], [5.767592, 3.847281, 1.930049], [5.767592, 5.768953, 0.005775], [3.843676, 3.845038, 3.848309], [3.847178, 5.768953, 5.772225], [5.767592, 3.848539, 5.772225], [5.767592, 5.768953, 3.851811], [3.843676, 3.845038, 7.696141], [3.84592, 5.768953, 9.614401], [5.767592, 3.847281, 9.614401], [5.767592, 5.768953, 7.69264], [3.842856, 7.69369, 0.005775], [3.841533, 9.614047, 1.927131], [5.767592, 7.690626, 1.930049], [5.767592, 9.614416, 0.005775], [3.843676, 7.692869, 3.848309], [3.84592, 9.61113, 5.772225], [5.767592, 7.689368, 5.772225], [5.767592, 9.61113, 3.850553], [3.843676, 7.692869, 7.696141], [3.841533, 9.614047, 9.617319], [5.767592, 7.690626, 9.614401], [5.767592, 9.61113, 7.693897], [7.706248, 0.002503, 0.005775], [7.693651, 1.923859, 1.927131], [9.633427, 0.002503, 1.906391], [9.633427, 1.903119, 0.005775], [7.692329, 0.002503, 3.847489], [7.689265, 1.926777, 5.772225], [9.613055, 0.002503, 5.772225], [9.612686, 1.923859, 3.846166], [7.692329, 0.002503, 7.696961], [7.693651, 1.923859, 9.617319], [9.633427, 0.002503, 9.63806], [9.612686, 1.923859, 7.698284], [7.692329, 3.844217, 0.005775], [7.689265, 5.768953, 1.930049], [9.612686, 3.842894, 1.927131], [9.613055, 5.768953, 0.005775], [7.691508, 3.845038, 3.848309], [7.688007, 5.768953, 5.772225], [9.609768, 3.847281, 5.772225], [9.609768, 5.768953, 3.850553], [7.691508, 3.845038, 7.696141], [7.689265, 5.768953, 9.614401], [9.612686, 3.842894, 9.617319], [9.609768, 5.768953, 7.693897], [7.692329, 7.69369, 0.005775], [7.693651, 9.614047, 1.927131], [9.612686, 7.695012, 1.927131], [9.633427, 9.634788, 0.005775], [7.691508, 7.692869, 3.848309], [7.689265, 9.61113, 5.772225], [9.609768, 7.690626, 5.772225], [9.612686, 9.614047, 3.846166], [7.691508, 7.692869, 7.696141], [7.693651, 9.614047, 9.617319], [9.612686, 7.695012, 9.617319], [9.612686, 9.614047, 7.698284]]}, "relaxed_by_dft_angstrom": {"symbols": ["Be", "Ir", "Ir", "Ir", "Ir", "Ir", "Ir", "Ir", "Ir", "Ir", "Ir", "Ir", "Ir", "Ir", "Ir", "Ir", "Ir", "Ir", "Ir", "Ir", "Ir", "Ir", "Ir", "Ir", "Ir", "Ir", "Ir", "Ir", "Ir", "Ir", "Ir", "Ir", "Ir", "Ir", "Ir", "Ir", "Ir", "Ir", "Ir", "Ir", "Ir", "Ir", "Ir", "Ir", "Ir", "Ir", "Ir", "Ir", "Ir", "Ir", "Ir", "Ir", "Ir", "Ir", "Ir", "Ir", "Ir", "Ir", "Ir", "Ir", "Ir", "Ir", "Ir", "Ir", "Ir", "Ir", "Ir", "Ir", "Ir", "Ir", "Ir", "Ir", "Ir", "Ir", "Ir", "Ir", "Ir", "Ir", "Ir", "Ir", "Ir", "Ir", "Ir", "Ir", "Ir", "Ir", "Ir", "Ir", "Ir", "Ir", "Ir", "Ir", "Ir", "Ir", "Ir", "Ir", "Ir", "Ir", "Ir", "Ir", "Ir", "Ir", "Ir", "Ir", "Ir", "Ir", "Ir", "Ir"], "cell": [[11.5329, 0.0, 0.0], [0.0, 11.5329, 0.0], [0.0, 0.0, 11.5329]], "positions": [[0.001142, 0.002503, 0.005775], [0.001142, 1.901897, 1.905169], [1.900536, 0.002503, 1.905169], [1.900536, 1.901897, 0.005775], [0.001142, 0.002503, 3.83477], [0.001142, 1.923466, 5.772225], [1.922105, 0.002503, 5.772225], [1.92284, 1.924201, 3.845415], [0.001142, 0.002503, 7.70968], [0.001142, 1.901897, 9.639281], [1.900536, 0.002503, 9.639281], [1.92284, 1.924201, 7.699035], [0.001142, 3.831498, 0.005775], [0.001142, 5.768953, 1.926738], [1.92284, 3.842143, 1.927473], [1.922105, 5.768953, 0.005775], [0.001142, 3.847618, 3.85089], [0.001142, 5.768953, 5.772225], [1.925734, 3.847195, 5.772225], [1.925734, 5.768953, 3.850467], [0.001142, 3.847618, 7.69356], [0.001142, 5.768953, 9.617712], [1.92284, 3.842143, 9.616977], [1.925734, 5.768953, 7.693983], [0.001142, 7.706409, 0.005775], [0.001142, 9.63601, 1.905169], [1.92284, 7.695763, 1.927473], [1.900536, 9.63601, 0.005775], [0.001142, 7.690288, 3.85089], [0.001142, 9.61444, 5.772225], [1.925734, 7.690712, 5.772225], [1.92284, 9.613705, 3.845415], [0.001142, 7.690288, 7.69356], [0.001142, 9.63601, 9.639281], [1.92284, 7.695763, 9.616977], [1.92284, 9.613705, 7.699035], [3.830137, 0.002503, 0.005775], [3.840782, 1.924201, 1.927473], [5.767592, 0.002503, 1.926738], [5.767592, 1.923466, 0.005775], [3.846257, 0.002503, 3.85089], [3.845834, 1.927095, 5.772225], [5.767592, 0.002503, 5.772225], [5.767592, 1.927095, 3.850467], [3.846257, 0.002503, 7.69356], [3.840782, 1.924201, 9.616977], [5.767592, 0.002503, 9.617712], [5.767592, 1.927095, 7.693983], [3.846257, 3.847618, 0.005775], [3.845834, 5.768953, 1.930367], [5.767592, 3.847195, 1.930367], [5.767592, 5.768953, 0.005775], [3.843319, 3.84468, 3.847952], [3.846569, 5.768953, 5.772225], [5.767592, 3.84793, 5.772225], [5.767592, 5.768953, 3.851202], [3.843319, 3.84468, 7.696498], [3.845834, 5.768953, 9.614083], [5.767592, 3.847195, 9.614083], [5.767592, 5.768953, 7.693248], [3.846257, 7.690288, 0.005775], [3.840782, 9.613705, 1.927473], [5.767592, 7.690712, 1.930367], [5.767592, 9.61444, 0.005775], [3.843319, 7.693226, 3.847952], [3.845834, 9.610811, 5.772225], [5.767592, 7.689976, 5.772225], [5.767592, 9.610811, 3.850467], [3.843319, 7.693226, 7.696498], [3.840782, 9.613705, 9.616977], [5.767592, 7.690712, 9.614083], [5.767592, 9.610811, 7.693983], [7.705047, 0.002503, 0.005775], [7.694402, 1.924201, 1.927473], [9.634649, 0.002503, 1.905169], [9.634649, 1.901897, 0.005775], [7.688927, 0.002503, 3.85089], [7.689351, 1.927095, 5.772225], [9.613079, 0.002503, 5.772225], [9.612344, 1.924201, 3.845415], [7.688927, 0.002503, 7.69356], [7.694402, 1.924201, 9.616977], [9.634649, 0.002503, 9.639281], [9.612344, 1.924201, 7.699035], [7.688927, 3.847618, 0.005775], [7.689351, 5.768953, 1.930367], [9.612344, 3.842143, 1.927473], [9.613079, 5.768953, 0.005775], [7.691865, 3.84468, 3.847952], [7.688615, 5.768953, 5.772225], [9.60945, 3.847195, 5.772225], [9.60945, 5.768953, 3.850467], [7.691865, 3.84468, 7.696498], [7.689351, 5.768953, 9.614083], [9.612344, 3.842143, 9.616977], [9.60945, 5.768953, 7.693983], [7.688927, 7.690288, 0.005775], [7.694402, 9.613705, 1.927473], [9.612344, 7.695763, 1.927473], [9.634649, 9.63601, 0.005775], [7.691865, 7.693226, 3.847952], [7.689351, 9.610811, 5.772225], [9.60945, 7.690712, 5.772225], [9.612344, 9.613705, 3.845415], [7.691865, 7.693226, 7.696498], [7.694402, 9.613705, 9.616977], [9.612344, 7.695763, 9.616977], [9.612344, 9.613705, 7.699035]]}}, {"cell": "clean Σ5(210) tilt boundary", "k_mesh": [4, 4, 2], "energy_eV": -1051473.5005912539, "stress_GPa": [[4.3526, 0.0093, -0.1325], [0.0093, 4.9771, -0.5506], [-0.1325, -0.5506, -0.8542]], "total_site_moment_bohr_magnetons": 0.0, "start_made_by": "relaxation in the learned potential PET-OMat", "start_angstrom": {"symbols": ["Ir", "Ir", "Ir", "Ir", "Ir", "Ir", "Ir", "Ir", "Ir", "Ir", "Ir", "Ir", "Ir", "Ir", "Ir", "Ir", "Ir", "Ir", "Ir", "Ir", "Ir", "Ir", "Ir", "Ir", "Ir", "Ir", "Ir", "Ir", "Ir", "Ir", "Ir", "Ir", "Ir", "Ir", "Ir", "Ir", "Ir", "Ir", "Ir", "Ir", "Ir", "Ir", "Ir", "Ir", "Ir", "Ir", "Ir", "Ir", "Ir", "Ir", "Ir", "Ir", "Ir", "Ir", "Ir", "Ir", "Ir", "Ir", "Ir", "Ir", "Ir", "Ir", "Ir", "Ir", "Ir", "Ir", "Ir", "Ir", "Ir", "Ir", "Ir", "Ir", "Ir", "Ir", "Ir", "Ir", "Ir", "Ir", "Ir", "Ir", "Ir", "Ir", "Ir", "Ir", "Ir", "Ir", "Ir", "Ir"], "cell": [[7.6886, 0.0, 0.0], [0.0, 8.596116, 0.0], [1.890114, -0.787977, 19.69206]], "positions": [[5.745089, 3.503248, 15.555771], [5.747424, 0.955729, 16.19717], [3.823644, 2.66085, 17.117439], [3.823365, 0.11737, 18.029207], [5.74536, 1.806899, 18.804414], [9.588914, -0.77176, 19.70333], [1.931605, 1.735617, 0.910186], [3.853599, 3.425146, 1.685393], [3.85332, 0.881667, 2.597161], [1.929541, 2.586787, 3.51743], [1.931875, 0.039269, 4.158829], [3.830864, 1.742707, 14.346239], [5.760221, 3.463011, 13.145209], [1.914911, 0.926556, 12.472252], [3.837182, 2.613787, 11.614304], [3.838353, 0.076797, 10.681749], [1.916332, 1.771258, 9.8573], [3.838612, 3.46572, 9.032851], [3.839782, 0.92873, 8.100296], [5.762053, 2.61596, 7.242348], [1.916743, 0.079505, 6.569391], [3.8461, 1.79981, 5.368361], [7.667239, 7.801306, 15.555771], [7.669574, 5.253787, 16.19717], [5.745794, 6.958908, 17.117439], [5.745515, 4.415428, 18.029207], [7.66751, 6.104957, 18.804414], [3.822464, 3.526299, 19.70333], [3.853755, 6.033675, 0.910186], [5.775749, 7.723204, 1.685393], [5.77547, 5.179725, 2.597161], [3.851691, 6.884845, 3.51743], [3.854025, 4.337327, 4.158829], [5.753014, 6.040765, 14.346239], [7.682371, 7.761069, 13.145209], [3.837061, 5.224614, 12.472252], [5.759332, 6.911845, 11.614304], [5.760503, 4.374855, 10.681749], [3.838482, 6.069316, 9.8573], [5.760762, 7.763778, 9.032851], [5.761932, 5.226788, 8.100296], [7.684203, 6.914018, 7.242348], [3.838893, 4.377563, 6.569391], [5.76825, 6.097868, 5.368361], [1.900789, 3.503248, 15.555771], [1.903124, 0.955729, 16.19717], [7.667944, 2.66085, 17.117439], [7.667665, 0.11737, 18.029207], [1.90106, 1.806899, 18.804414], [5.744614, -0.77176, 19.70333], [5.775905, 1.735617, 0.910186], [7.697899, 3.425146, 1.685393], [7.69762, 0.881667, 2.597161], [5.773841, 2.586787, 3.51743], [5.776175, 0.039269, 4.158829], [7.675164, 1.742707, 14.346239], [1.915921, 3.463011, 13.145209], [5.759211, 0.926556, 12.472252], [7.681482, 2.613787, 11.614304], [7.682653, 0.076797, 10.681749], [5.760632, 1.771258, 9.8573], [7.682912, 3.46572, 9.032851], [7.684082, 0.92873, 8.100296], [1.917753, 2.61596, 7.242348], [5.761043, 0.079505, 6.569391], [7.6904, 1.79981, 5.368361], [3.822939, 7.801306, 15.555771], [3.825274, 5.253787, 16.19717], [1.901494, 6.958908, 17.117439], [1.901215, 4.415428, 18.029207], [3.82321, 6.104957, 18.804414], [7.666764, 3.526299, 19.70333], [7.698055, 6.033675, 0.910186], [1.931449, 7.723204, 1.685393], [1.93117, 5.179725, 2.597161], [7.695991, 6.884845, 3.51743], [7.698325, 4.337327, 4.158829], [1.908714, 6.040765, 14.346239], [3.838071, 7.761069, 13.145209], [7.681361, 5.224614, 12.472252], [1.915032, 6.911845, 11.614304], [1.916203, 4.374855, 10.681749], [7.682782, 6.069316, 9.8573], [1.916462, 7.763778, 9.032851], [1.917632, 5.226788, 8.100296], [3.839903, 6.914018, 7.242348], [7.683193, 4.377563, 6.569391], [1.92395, 6.097868, 5.368361]]}, "relaxed_by_dft_angstrom": {"symbols": ["Ir", "Ir", "Ir", "Ir", "Ir", "Ir", "Ir", "Ir", "Ir", "Ir", "Ir", "Ir", "Ir", "Ir", "Ir", "Ir", "Ir", "Ir", "Ir", "Ir", "Ir", "Ir", "Ir", "Ir", "Ir", "Ir", "Ir", "Ir", "Ir", "Ir", "Ir", "Ir", "Ir", "Ir", "Ir", "Ir", "Ir", "Ir", "Ir", "Ir", "Ir", "Ir", "Ir", "Ir", "Ir", "Ir", "Ir", "Ir", "Ir", "Ir", "Ir", "Ir", "Ir", "Ir", "Ir", "Ir", "Ir", "Ir", "Ir", "Ir", "Ir", "Ir", "Ir", "Ir", "Ir", "Ir", "Ir", "Ir", "Ir", "Ir", "Ir", "Ir", "Ir", "Ir", "Ir", "Ir", "Ir", "Ir", "Ir", "Ir", "Ir", "Ir", "Ir", "Ir", "Ir", "Ir", "Ir", "Ir"], "cell": [[7.6886, 0.0, 0.0], [0.0, 8.596116, 0.0], [1.890114, -0.787977, 19.69206]], "positions": [[5.74507, 3.507151, 15.552543], [5.747005, 0.956034, 16.211395], [3.823816, 2.675228, 17.130633], [3.823173, 0.119091, 18.03017], [5.745044, 1.812595, 18.803664], [9.588914, -0.771759, 19.70333], [1.93192, 1.729922, 0.910936], [3.853791, 3.423425, 1.68443], [3.853148, 0.867288, 2.583967], [1.929959, 2.586482, 3.503205], [1.931894, 0.035366, 4.162057], [3.831095, 1.735178, 14.336162], [5.760134, 3.450643, 13.148311], [1.9144, 0.919624, 12.457436], [3.837119, 2.622709, 11.604818], [3.838188, 0.066675, 10.683471], [1.916332, 1.771258, 9.8573], [3.838776, 3.475842, 9.031129], [3.839846, 0.919807, 8.109782], [5.762564, 2.622892, 7.257164], [1.91683, 0.091873, 6.566289], [3.84587, 1.807338, 5.378438], [7.66722, 7.805209, 15.552543], [7.669155, 5.254092, 16.211395], [5.745966, 6.973286, 17.130633], [5.745323, 4.417149, 18.03017], [7.667194, 6.110653, 18.803664], [3.822464, 3.526299, 19.70333], [3.85407, 6.02798, 0.910936], [5.775941, 7.721483, 1.68443], [5.775298, 5.165346, 2.583967], [3.852109, 6.88454, 3.503205], [3.854044, 4.333424, 4.162057], [5.753245, 6.033236, 14.336162], [7.682284, 7.748701, 13.148311], [3.83655, 5.217682, 12.457436], [5.759269, 6.920767, 11.604818], [5.760338, 4.364733, 10.683471], [3.838482, 6.069316, 9.8573], [5.760926, 7.7739, 9.031129], [5.761996, 5.217865, 8.109782], [7.684714, 6.92095, 7.257164], [3.83898, 4.389931, 6.566289], [5.76802, 6.105396, 5.378438], [1.90077, 3.507151, 15.552543], [1.902705, 0.956034, 16.211395], [7.668116, 2.675228, 17.130633], [7.667473, 0.119091, 18.03017], [1.900744, 1.812595, 18.803664], [5.744614, -0.771759, 19.70333], [5.77622, 1.729922, 0.910936], [7.698091, 3.423425, 1.68443], [7.697448, 0.867288, 2.583967], [5.774259, 2.586482, 3.503205], [5.776194, 0.035366, 4.162057], [7.675395, 1.735178, 14.336162], [1.915834, 3.450643, 13.148311], [5.7587, 0.919624, 12.457436], [7.681419, 2.622709, 11.604818], [7.682488, 0.066675, 10.683471], [5.760632, 1.771258, 9.8573], [7.683076, 3.475842, 9.031129], [7.684146, 0.919807, 8.109782], [1.918264, 2.622892, 7.257164], [5.76113, 0.091873, 6.566289], [7.69017, 1.807338, 5.378438], [3.82292, 7.805209, 15.552543], [3.824855, 5.254092, 16.211395], [1.901666, 6.973286, 17.130633], [1.901023, 4.417149, 18.03017], [3.822894, 6.110653, 18.803664], [7.666764, 3.526299, 19.70333], [7.69837, 6.02798, 0.910936], [1.931641, 7.721483, 1.68443], [1.930998, 5.165346, 2.583967], [7.696409, 6.88454, 3.503205], [7.698344, 4.333424, 4.162057], [1.908945, 6.033236, 14.336162], [3.837984, 7.748701, 13.148311], [7.68085, 5.217682, 12.457436], [1.914969, 6.920767, 11.604818], [1.916038, 4.364733, 10.683471], [7.682782, 6.069316, 9.8573], [1.916626, 7.7739, 9.031129], [1.917696, 5.217865, 8.109782], [3.840414, 6.92095, 7.257164], [7.68328, 4.389931, 6.566289], [1.92372, 6.105396, 5.378438]]}}, {"cell": "Σ5(210) tilt boundary with one Be", "site": "interstitial, 9 neighbours at 2.24–2.72 Å and the next at 3.14", "energy_from_the_grain_eV": -1.108, "k_mesh": [4, 4, 2], "energy_eV": -1051568.200911787, "stress_GPa": [[3.5265, 0.0039, -0.1521], [0.0039, 4.037, -0.336], [-0.1521, -0.336, -2.7164]], "total_site_moment_bohr_magnetons": 0.0, "start_made_by": "relaxation in the learned potential PET-OMat", "start_angstrom": {"symbols": ["Ir", "Ir", "Ir", "Ir", "Ir", "Ir", "Ir", "Ir", "Ir", "Ir", "Ir", "Ir", "Ir", "Ir", "Ir", "Ir", "Ir", "Ir", "Ir", "Ir", "Ir", "Ir", "Ir", "Ir", "Ir", "Ir", "Ir", "Ir", "Ir", "Ir", "Ir", "Ir", "Ir", "Ir", "Ir", "Ir", "Ir", "Ir", "Ir", "Ir", "Ir", "Ir", "Ir", "Ir", "Ir", "Ir", "Ir", "Ir", "Ir", "Ir", "Ir", "Ir", "Ir", "Ir", "Ir", "Ir", "Ir", "Ir", "Ir", "Ir", "Ir", "Ir", "Ir", "Ir", "Ir", "Ir", "Ir", "Ir", "Ir", "Ir", "Ir", "Ir", "Ir", "Ir", "Ir", "Ir", "Ir", "Ir", "Ir", "Ir", "Ir", "Ir", "Ir", "Ir", "Ir", "Ir", "Ir", "Ir", "Be"], "cell": [[7.6886, 0.0, 0.0], [0.0, 8.596116, 0.0], [1.890114, -0.787977, 19.69206]], "positions": [[5.746547, 3.558668, 15.559615], [5.747988, 1.008711, 16.235616], [3.822603, 2.729592, 17.159607], [3.822631, 0.172986, 18.053048], [5.746853, 1.864858, 18.820794], [9.590617, -0.721078, 19.71915], [1.935346, 1.78328, 0.927543], [3.855565, 3.476633, 1.69973], [3.854869, 0.918132, 2.601523], [1.932203, 2.636057, 3.515802], [1.932132, 0.092256, 4.167511], [3.836421, 1.754881, 14.320383], [5.757722, 3.424358, 13.148683], [1.912833, 0.929557, 12.389127], [3.834079, 2.614559, 11.593107], [3.834702, 0.052858, 10.672428], [1.91447, 1.766534, 9.804992], [3.838796, 3.463515, 9.026848], [3.839405, 0.908598, 8.105441], [5.760892, 2.614114, 7.256224], [1.914047, 0.073122, 6.565455], [3.845944, 1.826341, 5.371862], [7.622541, 7.850794, 15.574709], [7.666663, 5.296347, 16.23408], [5.748613, 7.010025, 17.195507], [5.74732, 4.466018, 18.048573], [7.677077, 6.162045, 18.826272], [3.825525, 3.579154, 19.721612], [3.856062, 6.082572, 0.925837], [5.778957, 7.773094, 1.702216], [5.775607, 5.216041, 2.598998], [3.853797, 6.933541, 3.513864], [3.855591, 4.38902, 4.167205], [5.751963, 6.0762, 14.342912], [7.65309, 7.719582, 13.134739], [3.840196, 5.197375, 12.452495], [5.756931, 6.895249, 11.566913], [5.757955, 4.346098, 10.682464], [3.832458, 6.054504, 9.848003], [5.758849, 7.758944, 9.02358], [5.759958, 5.206621, 8.111161], [7.683524, 6.911114, 7.252823], [3.839137, 4.3755, 6.565147], [5.767973, 6.124381, 5.374127], [1.901713, 3.561197, 15.56251], [1.904679, 1.029551, 16.285804], [7.672824, 2.728827, 17.159104], [7.67145, 0.172981, 18.053416], [1.902388, 1.873631, 18.861978], [5.746183, -0.719548, 19.726554], [5.776577, 1.783364, 0.927684], [7.699929, 3.478919, 1.713573], [7.699416, 0.91704, 2.596953], [5.775501, 2.635935, 3.516869], [5.779253, 0.091894, 4.16605], [7.669386, 1.75789, 14.324929], [1.91348, 3.430919, 13.14988], [5.756652, 0.904927, 12.445971], [7.680694, 2.614641, 11.593089], [7.681856, 0.053042, 10.672564], [5.758548, 1.755302, 9.851278], [7.679042, 3.463147, 9.027943], [7.680711, 0.908161, 8.106097], [1.916248, 2.617147, 7.236041], [5.758591, 0.075544, 6.56363], [7.690273, 1.826295, 5.368851], [3.872832, 7.848391, 15.575449], [3.83094, 5.295542, 16.23513], [1.903553, 7.018287, 17.148323], [1.902907, 4.468279, 18.047356], [3.817126, 6.162283, 18.826219], [7.666905, 3.578978, 19.721745], [7.700347, 6.080405, 0.927052], [1.932431, 7.773361, 1.702556], [1.934301, 5.216171, 2.599011], [7.698295, 6.934354, 3.513355], [7.700082, 4.394745, 4.169095], [1.909381, 6.032333, 14.315624], [3.861216, 7.72056, 13.134804], [7.67356, 5.196943, 12.452681], [1.913047, 6.898876, 11.597056], [1.91406, 4.346688, 10.680932], [7.684561, 6.05445, 9.847895], [1.914613, 7.75721, 9.027848], [1.915803, 5.205244, 8.107568], [3.837838, 6.911496, 7.252989], [7.677674, 4.373465, 6.566573], [1.923761, 6.124839, 5.371858], [1.907662, -0.149983, 14.367982]]}, "relaxed_by_dft_angstrom": {"symbols": ["Ir", "Ir", "Ir", "Ir", "Ir", "Ir", "Ir", "Ir", "Ir", "Ir", "Ir", "Ir", "Ir", "Ir", "Ir", "Ir", "Ir", "Ir", "Ir", "Ir", "Ir", "Ir", "Ir", "Ir", "Ir", "Ir", "Ir", "Ir", "Ir", "Ir", "Ir", "Ir", "Ir", "Ir", "Ir", "Ir", "Ir", "Ir", "Ir", "Ir", "Ir", "Ir", "Ir", "Ir", "Ir", "Ir", "Ir", "Ir", "Ir", "Ir", "Ir", "Ir", "Ir", "Ir", "Ir", "Ir", "Ir", "Ir", "Ir", "Ir", "Ir", "Ir", "Ir", "Ir", "Ir", "Ir", "Ir", "Ir", "Ir", "Ir", "Ir", "Ir", "Ir", "Ir", "Ir", "Ir", "Ir", "Ir", "Ir", "Ir", "Ir", "Ir", "Ir", "Ir", "Ir", "Ir", "Ir", "Ir", "Be"], "cell": [[7.6886, 0.0, 0.0], [0.0, 8.596116, 0.0], [1.890114, -0.787977, 19.69206]], "positions": [[5.74629, 3.545219, 15.558626], [5.747941, 0.996948, 16.237202], [3.820681, 2.720646, 17.153685], [3.82402, 0.167858, 18.051941], [5.746313, 1.864545, 18.824022], [9.590037, -0.720881, 19.722558], [1.932602, 1.785366, 0.926535], [3.854686, 3.477504, 1.699857], [3.85387, 0.919824, 2.600229], [1.932345, 2.6366, 3.515291], [1.932879, 0.094755, 4.166897], [3.846228, 1.761792, 14.329954], [5.758264, 3.432014, 13.149595], [1.913576, 0.933109, 12.405767], [3.833571, 2.615356, 11.59984], [3.836775, 0.055869, 10.673426], [1.915421, 1.765791, 9.807632], [3.837497, 3.463966, 9.028762], [3.839324, 0.91107, 8.108178], [5.761547, 2.616104, 7.253037], [1.914607, 0.075018, 6.565282], [3.848256, 1.82637, 5.365782], [7.624124, 7.836169, 15.575111], [7.665571, 5.285703, 16.235284], [5.747822, 7.002628, 17.190211], [5.746581, 4.461507, 18.043661], [7.675266, 6.158566, 18.829266], [3.824126, 3.577617, 19.720447], [3.855388, 6.084059, 0.923667], [5.777359, 7.775463, 1.703807], [5.774377, 5.2164, 2.598458], [3.852717, 6.934662, 3.511052], [3.85499, 4.39347, 4.167675], [5.753413, 6.074721, 14.343241], [7.657831, 7.724792, 13.136712], [3.838302, 5.203182, 12.447673], [5.756949, 6.89878, 11.574754], [5.75876, 4.347366, 10.68633], [3.833617, 6.055536, 9.846459], [5.759584, 7.75869, 9.02683], [5.760903, 5.208607, 8.11404], [7.6838, 6.913196, 7.250446], [3.840305, 4.375191, 6.565651], [5.770525, 6.12637, 5.36537], [1.902464, 3.563628, 15.560564], [1.903498, 1.019529, 16.27144], [7.673524, 2.720549, 17.153378], [7.668869, 0.167771, 18.052172], [1.901928, 1.868073, 18.857705], [5.74571, -0.720556, 19.724771], [5.777691, 1.785535, 0.926799], [7.699352, 3.482558, 1.716049], [7.698584, 0.919518, 2.597915], [5.773143, 2.636138, 3.515015], [5.777466, 0.094986, 4.166597], [7.661831, 1.761563, 14.329701], [1.913875, 3.440979, 13.150754], [5.757213, 0.908131, 12.442271], [7.681804, 2.615149, 11.599903], [7.680943, 0.055716, 10.673909], [5.758918, 1.759955, 9.849198], [7.681518, 3.463032, 9.030512], [7.681903, 0.910752, 8.1098], [1.91723, 2.619531, 7.234612], [5.759784, 0.0756, 6.565925], [7.69037, 1.826334, 5.365149], [3.869957, 7.834767, 15.575683], [3.83017, 5.285581, 16.235627], [1.902444, 7.016061, 17.16219], [1.902156, 4.465657, 18.048892], [3.817421, 6.158756, 18.828704], [7.667308, 3.577202, 19.720483], [7.69925, 6.081235, 0.929184], [1.932388, 7.775282, 1.702792], [1.933794, 5.216624, 2.598637], [7.69728, 6.934594, 3.512914], [7.699558, 4.397668, 4.168927], [1.910037, 6.035404, 14.314875], [3.857401, 7.72593, 13.13677], [7.676288, 5.203162, 12.447879], [1.913535, 6.907257, 11.586323], [1.914645, 4.348594, 10.681141], [7.684433, 6.055583, 9.84719], [1.915006, 7.758201, 9.026282], [1.916002, 5.206247, 8.10886], [3.839195, 6.91339, 7.249764], [7.678481, 4.373362, 6.566583], [1.923676, 6.125552, 5.367537], [1.907654, -0.151629, 14.365974]]}}, {"cell": "Σ5(210) tilt boundary with one Be", "site": "in place of one Ir, 0.1 Å from site 2, 10 neighbours at 2.32–2.92 Å and the next at 3.59", "energy_from_the_grain_eV": -0.804, "k_mesh": [4, 4, 2], "energy_eV": -1039619.143230453, "stress_GPa": [[5.3225, 0.0056, -0.137], [0.0056, 5.7378, -0.2986], [-0.137, -0.2986, 1.9491]], "total_site_moment_bohr_magnetons": 0.0, "start_made_by": "relaxation in the learned potential PET-OMat", "start_angstrom": {"symbols": ["Ir", "Ir", "Ir", "Ir", "Ir", "Ir", "Ir", "Ir", "Ir", "Ir", "Ir", "Ir", "Ir", "Ir", "Ir", "Ir", "Ir", "Ir", "Ir", "Ir", "Ir", "Ir", "Ir", "Ir", "Ir", "Ir", "Ir", "Ir", "Ir", "Ir", "Ir", "Ir", "Ir", "Ir", "Ir", "Ir", "Ir", "Ir", "Ir", "Ir", "Ir", "Ir", "Ir", "Ir", "Ir", "Ir", "Ir", "Ir", "Ir", "Ir", "Ir", "Ir", "Ir", "Ir", "Ir", "Ir", "Ir", "Ir", "Ir", "Ir", "Ir", "Ir", "Ir", "Ir", "Ir", "Ir", "Ir", "Ir", "Ir", "Ir", "Ir", "Ir", "Ir", "Ir", "Ir", "Ir", "Ir", "Ir", "Be", "Ir", "Ir", "Ir", "Ir", "Ir", "Ir", "Ir", "Ir", "Ir"], "cell": [[7.6886, 0.0, 0.0], [0.0, 8.596116, 0.0], [1.890114, -0.787977, 19.69206]], "positions": [[5.747774, 3.503832, 15.554461], [5.728299, 0.949815, 16.178725], [3.825421, 2.665545, 17.127003], [3.824807, 0.104139, 17.988427], [5.748828, 1.803466, 18.788998], [9.588933, -0.77782, 19.688795], [1.933926, 1.716888, 0.878358], [3.853998, 3.417729, 1.683265], [3.853203, 0.859097, 2.580357], [1.936389, 2.579142, 3.495321], [1.932317, 0.030684, 4.168701], [3.831702, 1.695385, 14.291809], [5.761437, 3.460185, 13.1639], [1.897934, 0.931426, 12.465898], [3.835253, 2.610753, 11.649179], [3.836369, 0.059248, 10.768037], [1.917125, 1.774906, 9.879444], [3.837093, 3.488166, 9.058297], [3.838085, 0.928759, 8.13539], [5.764404, 2.629054, 7.278751], [1.916495, 0.094767, 6.583276], [3.843544, 1.811369, 5.428071], [7.668144, 7.817993, 15.549941], [7.670372, 5.257088, 16.203118], [5.728561, 6.971378, 17.079236], [5.749091, 4.413883, 18.024314], [7.669599, 6.117205, 18.781517], [3.823341, 3.521782, 19.695931], [3.85848, 6.024545, 0.903392], [5.778235, 7.719071, 1.679035], [5.776422, 5.16016, 2.585752], [3.85378, 6.881976, 3.506457], [3.85361, 4.330088, 4.172652], [5.742342, 6.044216, 14.354912], [7.679532, 7.761165, 13.155036], [3.834867, 5.219805, 12.465811], [5.703169, 6.955773, 11.719704], [5.764912, 4.376836, 10.715828], [3.836626, 6.087085, 9.924214], [5.748516, 7.788502, 9.0733], [5.768311, 5.232866, 8.150856], [7.683084, 6.935304, 7.267985], [3.836948, 4.406064, 6.588666], [5.766739, 6.111641, 5.397291], [1.900945, 3.503968, 15.554437], [1.925137, 0.949963, 16.179031], [7.669467, 2.668648, 17.125542], [7.669201, 0.115902, 18.025156], [1.900316, 1.802998, 18.787942], [5.74763, -0.778057, 19.689024], [5.777757, 1.724602, 0.910468], [7.70145, 3.417064, 1.680944], [7.700625, 0.862803, 2.583015], [5.770995, 2.582897, 3.510615], [5.778727, 0.032456, 4.169505], [7.674003, 1.752122, 14.373446], [1.909918, 3.459891, 13.164211], [5.771596, 0.932146, 12.465514], [7.679977, 2.651105, 11.61303], [7.680529, 0.072631, 10.706327], [5.756045, 1.774979, 9.879378], [7.681116, 3.48389, 9.041771], [7.682531, 0.917478, 8.135703], [1.913211, 2.629007, 7.27747], [5.757222, 0.094064, 6.583595], [7.689568, 1.810581, 5.37832], [3.826896, 7.780024, 15.379906], [3.826738, 5.256214, 16.177681], [1.923056, 6.970953, 17.076456], [1.900802, 4.414163, 18.023438], [3.824309, 6.11029, 18.781915], [7.668659, 3.521373, 19.701069], [7.697342, 6.023878, 0.903189], [1.932947, 7.71817, 1.675582], [1.933036, 5.159375, 2.578972], [7.697897, 6.87967, 3.503071], [7.701646, 4.325965, 4.168241], [1.914661, 6.043155, 14.354974], [3.835358, 7.794508, 13.066411], [7.678755, 5.24099, 12.480265], [1.967253, 6.955713, 11.718826], [1.907673, 4.376159, 10.715674], [7.681368, 6.078571, 9.8696], [1.92554, 7.788624, 9.072343], [1.908375, 5.23264, 8.151084], [3.838884, 6.926415, 7.295951], [7.681409, 4.405803, 6.580905], [1.922293, 6.111197, 5.396314]]}, "relaxed_by_dft_angstrom": {"symbols": ["Ir", "Ir", "Ir", "Ir", "Ir", "Ir", "Ir", "Ir", "Ir", "Ir", "Ir", "Ir", "Ir", "Ir", "Ir", "Ir", "Ir", "Ir", "Ir", "Ir", "Ir", "Ir", "Ir", "Ir", "Ir", "Ir", "Ir", "Ir", "Ir", "Ir", "Ir", "Ir", "Ir", "Ir", "Ir", "Ir", "Ir", "Ir", "Ir", "Ir", "Ir", "Ir", "Ir", "Ir", "Ir", "Ir", "Ir", "Ir", "Ir", "Ir", "Ir", "Ir", "Ir", "Ir", "Ir", "Ir", "Ir", "Ir", "Ir", "Ir", "Ir", "Ir", "Ir", "Ir", "Ir", "Ir", "Ir", "Ir", "Ir", "Ir", "Ir", "Ir", "Ir", "Ir", "Ir", "Ir", "Ir", "Ir", "Be", "Ir", "Ir", "Ir", "Ir", "Ir", "Ir", "Ir", "Ir", "Ir"], "cell": [[7.6886, 0.0, 0.0], [0.0, 8.596116, 0.0], [1.890114, -0.787977, 19.69206]], "positions": [[5.745546, 3.499479, 15.555139], [5.728508, 0.948677, 16.173123], [3.824025, 2.663601, 17.12957], [3.82378, 0.101925, 17.985811], [5.746819, 1.80034, 18.787454], [9.589032, -0.778771, 19.685906], [1.932752, 1.718505, 0.883351], [3.854724, 3.416334, 1.682116], [3.853382, 0.858605, 2.579154], [1.933954, 2.580223, 3.497235], [1.930992, 0.031194, 4.167942], [3.833099, 1.676061, 14.287946], [5.766342, 3.463224, 13.163491], [1.894009, 0.93849, 12.46579], [3.836281, 2.617397, 11.643152], [3.837231, 0.06921, 10.753648], [1.921158, 1.778563, 9.879212], [3.83835, 3.482839, 9.057898], [3.839001, 0.936001, 8.126138], [5.766751, 2.633449, 7.27396], [1.917349, 0.096029, 6.58309], [3.842461, 1.812174, 5.427709], [7.668098, 7.818052, 15.55529], [7.669255, 5.252683, 16.196738], [5.728472, 6.965554, 17.078342], [5.749183, 4.410931, 18.024168], [7.668339, 6.112173, 18.784183], [3.822515, 3.518334, 19.698447], [3.857487, 6.023882, 0.902318], [5.776369, 7.718625, 1.680284], [5.774978, 5.160409, 2.587273], [3.852897, 6.88107, 3.504782], [3.851549, 4.330274, 4.173945], [5.743343, 6.048039, 14.365962], [7.681218, 7.761567, 13.15763], [3.835382, 5.217413, 12.469052], [5.698389, 6.952556, 11.721956], [5.764691, 4.380034, 10.715989], [3.837572, 6.088158, 9.919398], [5.750027, 7.791551, 9.072922], [5.773001, 5.236105, 8.152724], [7.683539, 6.939796, 7.263612], [3.838191, 4.408979, 6.593437], [5.76218, 6.115411, 5.400503], [1.9013, 3.499747, 15.555698], [1.922463, 0.948359, 16.172787], [7.668684, 2.667697, 17.124847], [7.668237, 0.112505, 18.025835], [1.900567, 1.799969, 18.78683], [5.745919, -0.779249, 19.685857], [5.77678, 1.722602, 0.907832], [7.698558, 3.415427, 1.679584], [7.698275, 0.863223, 2.582114], [5.771337, 2.584598, 3.508061], [5.778776, 0.03386, 4.169699], [7.674524, 1.745664, 14.377426], [1.908214, 3.462628, 13.164207], [5.778912, 0.939472, 12.465329], [7.681027, 2.648735, 11.616058], [7.681869, 0.072545, 10.708138], [5.754049, 1.778842, 9.879187], [7.682016, 3.480854, 9.040259], [7.683148, 0.912741, 8.14264], [1.912671, 2.632848, 7.274491], [5.758546, 0.095568, 6.583135], [7.692326, 1.809099, 5.376801], [3.82592, 7.762367, 15.391356], [3.825958, 5.247206, 16.187698], [1.921053, 6.965204, 17.076616], [1.898611, 4.41167, 18.024223], [3.823236, 6.105809, 18.785117], [7.667498, 3.519919, 19.702035], [7.696154, 6.023149, 0.9032], [1.93217, 7.718448, 1.675686], [1.932354, 5.161924, 2.578441], [7.696149, 6.880295, 3.505516], [7.701709, 4.328153, 4.167873], [1.914824, 6.046726, 14.366704], [3.836313, 7.815022, 13.06749], [7.680064, 5.247105, 12.47609], [1.973003, 6.952004, 11.719561], [1.909814, 4.378975, 10.715751], [7.682086, 6.082082, 9.865573], [1.925973, 7.791495, 9.071607], [1.905415, 5.236235, 8.152992], [3.840241, 6.929126, 7.287736], [7.683088, 4.405791, 6.577472], [1.928825, 6.11437, 5.402379]]}}, {"cell": "Σ5(210) tilt boundary with one Be", "site": "in place of one Ir, 0.1 Å from site 1, 10 neighbours at 2.33–2.96 Å and the next at 3.56", "energy_from_the_grain_eV": -0.615, "k_mesh": [4, 4, 2], "energy_eV": -1039618.9544432595, "stress_GPa": [[5.2618, 0.0118, -0.1384], [0.0118, 5.7593, -0.4257], [-0.1384, -0.4257, 1.931]], "total_site_moment_bohr_magnetons": 0.0, "start_made_by": "relaxation in the learned potential PET-OMat", "start_angstrom": {"symbols": ["Ir", "Ir", "Ir", "Ir", "Ir", "Ir", "Ir", "Ir", "Ir", "Ir", "Ir", "Ir", "Ir", "Ir", "Ir", "Ir", "Ir", "Ir", "Ir", "Ir", "Ir", "Ir", "Be", "Ir", "Ir", "Ir", "Ir", "Ir", "Ir", "Ir", "Ir", "Ir", "Ir", "Ir", "Ir", "Ir", "Ir", "Ir", "Ir", "Ir", "Ir", "Ir", "Ir", "Ir", "Ir", "Ir", "Ir", "Ir", "Ir", "Ir", "Ir", "Ir", "Ir", "Ir", "Ir", "Ir", "Ir", "Ir", "Ir", "Ir", "Ir", "Ir", "Ir", "Ir", "Ir", "Ir", "Ir", "Ir", "Ir", "Ir", "Ir", "Ir", "Ir", "Ir", "Ir", "Ir", "Ir", "Ir", "Ir", "Ir", "Ir", "Ir", "Ir", "Ir", "Ir", "Ir", "Ir", "Ir"], "cell": [[7.6886, 0.0, 0.0], [0.0, 8.596116, 0.0], [1.890114, -0.787977, 19.69206]], "positions": [[5.740655, 3.516354, 15.546859], [5.735813, 0.962616, 16.217583], [3.825145, 2.700966, 17.13526], [3.824937, 0.12689, 18.019627], [5.751088, 1.815622, 18.791145], [9.582306, -0.76147, 19.675651], [1.93365, 1.736255, 0.896633], [3.858236, 3.434225, 1.67676], [3.854157, 0.874605, 2.575501], [1.930355, 2.597512, 3.500261], [1.93349, 0.050379, 4.165217], [3.830299, 1.743285, 14.31786], [5.757233, 3.443695, 13.157444], [1.897129, 0.911175, 12.506337], [3.83521, 2.613745, 11.621423], [3.836172, 0.062416, 10.701268], [1.918117, 1.760797, 9.886691], [3.836588, 3.469852, 9.045387], [3.838425, 0.911024, 8.119996], [5.762419, 2.613652, 7.275622], [1.906361, 0.080462, 6.577916], [3.846551, 1.811125, 5.371397], [7.668917, 7.856467, 15.646666], [7.670486, 5.264828, 16.221514], [5.788311, 6.994856, 17.037901], [5.741906, 4.425786, 18.008767], [7.668607, 6.131127, 18.754879], [3.824095, 3.533435, 19.701531], [3.846275, 6.045763, 0.881494], [5.777626, 7.73033, 1.666469], [5.777271, 5.179254, 2.56907], [3.852467, 6.894348, 3.493895], [3.855495, 4.345665, 4.161252], [5.761229, 6.038398, 14.338424], [7.678941, 7.734926, 13.33136], [3.834787, 5.217441, 12.479496], [5.780597, 6.919837, 11.668654], [5.757977, 4.360952, 10.702491], [3.836619, 6.07072, 9.890925], [5.758217, 7.768729, 9.057584], [5.757686, 5.211243, 8.131392], [7.682165, 6.91256, 7.283394], [3.836584, 4.382807, 6.57306], [5.767084, 6.108547, 5.374818], [1.907377, 3.516207, 15.547029], [1.9164, 0.961936, 16.217773], [7.66932, 2.660442, 17.089381], [7.669662, 0.115005, 17.955457], [1.898235, 1.815757, 18.791772], [5.754663, -0.761065, 19.675317], [5.777998, 1.738299, 0.886335], [7.69738, 3.43416, 1.677748], [7.699854, 0.873194, 2.574084], [5.777639, 2.591164, 3.475052], [5.777466, 0.043124, 4.161704], [7.674066, 1.691964, 14.385333], [1.914157, 3.443837, 13.157359], [5.771475, 0.911488, 12.506339], [7.679612, 2.608708, 11.62216], [7.680164, 0.047905, 10.739174], [5.754869, 1.761181, 9.886365], [7.68145, 3.468153, 9.049743], [7.682005, 0.898886, 8.159122], [1.914679, 2.61302, 7.277959], [5.766951, 0.082946, 6.575308], [7.688368, 1.810572, 5.387581], [3.823919, 7.822075, 15.55388], [3.826848, 5.271762, 16.19597], [1.863075, 6.994964, 17.039839], [1.908595, 4.425651, 18.008751], [3.825094, 6.122357, 18.798338], [7.668368, 3.536611, 19.68555], [7.710026, 6.04604, 0.881446], [1.93387, 7.740229, 1.679715], [1.93254, 5.173511, 2.574468], [7.699518, 6.894837, 3.494478], [7.699972, 4.346168, 4.162812], [1.901009, 6.035636, 14.339384], [3.835532, 7.752021, 13.159634], [7.678922, 5.219166, 12.508534], [1.889856, 6.919686, 11.669616], [1.914638, 4.361572, 10.702894], [7.680598, 6.064931, 9.891611], [1.915248, 7.768182, 9.059593], [1.918484, 5.21164, 8.131421], [3.839133, 6.916772, 7.278762], [7.681073, 4.381869, 6.576529], [1.923036, 6.110174, 5.387554]]}, "relaxed_by_dft_angstrom": {"symbols": ["Ir", "Ir", "Ir", "Ir", "Ir", "Ir", "Ir", "Ir", "Ir", "Ir", "Ir", "Ir", "Ir", "Ir", "Ir", "Ir", "Ir", "Ir", "Ir", "Ir", "Ir", "Ir", "Be", "Ir", "Ir", "Ir", "Ir", "Ir", "Ir", "Ir", "Ir", "Ir", "Ir", "Ir", "Ir", "Ir", "Ir", "Ir", "Ir", "Ir", "Ir", "Ir", "Ir", "Ir", "Ir", "Ir", "Ir", "Ir", "Ir", "Ir", "Ir", "Ir", "Ir", "Ir", "Ir", "Ir", "Ir", "Ir", "Ir", "Ir", "Ir", "Ir", "Ir", "Ir", "Ir", "Ir", "Ir", "Ir", "Ir", "Ir", "Ir", "Ir", "Ir", "Ir", "Ir", "Ir", "Ir", "Ir", "Ir", "Ir", "Ir", "Ir", "Ir", "Ir", "Ir", "Ir", "Ir", "Ir"], "cell": [[7.6886, 0.0, 0.0], [0.0, 8.596116, 0.0], [1.890114, -0.787977, 19.69206]], "positions": [[5.735797, 3.520137, 15.550124], [5.728168, 0.967168, 16.20829], [3.824031, 2.698065, 17.128217], [3.823698, 0.125845, 18.017686], [5.752478, 1.8153, 18.789366], [9.58276, -0.759168, 19.674783], [1.932518, 1.736123, 0.891404], [3.855767, 3.436671, 1.676213], [3.852584, 0.877813, 2.576709], [1.930169, 2.596249, 3.496929], [1.932845, 0.052461, 4.167717], [3.831745, 1.734721, 14.317637], [5.763885, 3.44378, 13.159326], [1.8991, 0.914437, 12.507361], [3.836242, 2.613855, 11.623983], [3.83737, 0.060585, 10.697681], [1.919145, 1.760176, 9.88731], [3.837722, 3.467038, 9.046663], [3.839153, 0.910564, 8.121299], [5.763137, 2.612469, 7.274931], [1.911132, 0.074536, 6.580756], [3.846373, 1.806821, 5.370207], [7.66869, 7.862261, 15.65201], [7.669856, 5.258556, 16.222831], [5.788194, 6.98759, 17.040597], [5.742367, 4.42627, 18.011781], [7.667995, 6.132989, 18.759547], [3.823034, 3.531312, 19.70323], [3.843473, 6.048639, 0.880888], [5.776063, 7.733232, 1.670578], [5.776006, 5.180761, 2.565901], [3.85402, 6.895534, 3.489545], [3.852916, 4.3491, 4.162456], [5.754091, 6.039968, 14.337774], [7.679506, 7.732129, 13.329488], [3.835779, 5.217033, 12.485713], [5.782857, 6.918072, 11.672588], [5.758464, 4.363203, 10.704668], [3.837068, 6.067626, 9.890088], [5.760586, 7.766257, 9.061603], [5.757559, 5.211951, 8.132234], [7.682749, 6.911711, 7.283282], [3.8399, 4.379293, 6.573595], [5.768663, 6.107758, 5.374187], [1.911073, 3.519079, 15.54987], [1.922411, 0.96661, 16.208296], [7.668796, 2.665076, 17.094626], [7.668084, 0.118802, 17.963636], [1.894738, 1.815331, 18.790253], [5.752153, -0.758903, 19.67451], [5.776781, 1.741007, 0.893147], [7.697153, 3.435691, 1.677604], [7.698874, 0.877143, 2.577114], [5.77475, 2.594864, 3.479682], [5.776522, 0.050425, 4.163877], [7.673796, 1.682916, 14.3788], [1.911233, 3.44468, 13.159187], [5.772311, 0.914261, 12.507025], [7.680988, 2.607177, 11.618971], [7.681366, 0.047834, 10.738235], [5.755998, 1.760512, 9.885904], [7.682676, 3.463512, 9.048866], [7.683169, 0.902097, 8.151182], [1.916135, 2.612025, 7.275109], [5.764976, 0.075591, 6.577397], [7.690306, 1.808909, 5.378225], [3.824221, 7.818176, 15.553622], [3.825535, 5.274067, 16.198298], [1.861373, 6.987272, 17.041348], [1.905591, 4.42618, 18.011878], [3.823654, 6.1197, 18.80231], [7.667158, 3.530509, 19.685016], [7.710081, 6.048728, 0.880649], [1.932509, 7.742253, 1.68214], [1.931143, 5.178734, 2.580717], [7.694968, 6.896813, 3.487968], [7.700073, 4.352211, 4.164165], [1.909346, 6.038212, 14.337723], [3.836824, 7.760133, 13.156351], [7.679957, 5.217967, 12.500076], [1.889054, 6.918552, 11.673908], [1.916212, 4.363324, 10.704596], [7.682103, 6.063167, 9.887984], [1.914992, 7.764985, 9.062454], [1.920424, 5.212407, 8.130487], [3.840669, 6.915457, 7.274671], [7.680687, 4.377704, 6.577642], [1.924306, 6.107857, 5.381052]]}}, {"cell": "clean Σ9(221) tilt boundary", "k_mesh": [4, 4, 2], "energy_eV": -1147066.0286513057, "stress_GPa": [[1.8334, -0.0, -0.0], [-0.0, 0.2645, -0.0], [-0.0, -0.0, -0.5815]], "total_site_moment_bohr_magnetons": 0.0, "start_made_by": "relaxation in the learned potential PET-OMat", "start_angstrom": {"symbols": ["Ir", "Ir", "Ir", "Ir", "Ir", "Ir", "Ir", "Ir", "Ir", "Ir", "Ir", "Ir", "Ir", "Ir", "Ir", "Ir", "Ir", "Ir", "Ir", "Ir", "Ir", "Ir", "Ir", "Ir", "Ir", "Ir", "Ir", "Ir", "Ir", "Ir", "Ir", "Ir", "Ir", "Ir", "Ir", "Ir", "Ir", "Ir", "Ir", "Ir", "Ir", "Ir", "Ir", "Ir", "Ir", "Ir", "Ir", "Ir", "Ir", "Ir", "Ir", "Ir", "Ir", "Ir", "Ir", "Ir", "Ir", "Ir", "Ir", "Ir", "Ir", "Ir", "Ir", "Ir", "Ir", "Ir", "Ir", "Ir", "Ir", "Ir", "Ir", "Ir", "Ir", "Ir", "Ir", "Ir", "Ir", "Ir", "Ir", "Ir", "Ir", "Ir", "Ir", "Ir", "Ir", "Ir", "Ir", "Ir", "Ir", "Ir", "Ir", "Ir", "Ir", "Ir", "Ir", "Ir"], "cell": [[8.154992, 0.0, -0.0], [-0.0, 8.154992, -0.0], [0.0, 0.0, 21.099792]], "positions": [[0.678684, 7.547526, 16.382604], [2.037849, 1.568102, 17.001145], [0.678684, 3.905621, 17.550378], [2.037849, 6.122814, 18.220064], [0.678684, 0.233562, 18.90288], [2.037849, 2.520916, 19.515899], [0.678684, 4.768518, 20.141892], [2.037849, 7.015633, 20.797578], [0.678684, 1.164961, 0.329285], [2.037849, 3.412075, 0.98497], [0.678684, 5.659678, 1.610963], [2.037849, 7.947032, 2.223982], [0.678684, 2.05778, 2.906798], [2.037849, 4.274973, 3.576485], [0.678684, 6.612492, 4.125717], [2.037849, 0.633068, 4.744258], [2.037849, 3.47003, 15.294155], [0.678684, 5.645598, 14.675613], [2.037849, 7.983117, 14.126381], [0.678684, 2.045318, 13.456694], [2.037849, 4.311058, 12.773879], [0.678684, 6.598411, 12.160859], [2.037849, 0.691023, 11.534866], [0.678684, 2.938137, 10.879181], [2.037849, 5.242457, 10.247682], [0.678684, 7.489571, 9.591996], [2.037849, 1.582182, 8.966003], [0.678684, 3.869536, 8.352984], [2.037849, 6.135276, 7.670168], [0.678684, 0.197477, 7.000481], [2.037849, 2.534996, 6.451249], [0.678684, 4.710563, 5.832708], [3.397014, 7.547526, 16.382604], [4.75618, 1.568102, 17.001145], [3.397014, 3.905621, 17.550378], [4.75618, 6.122814, 18.220064], [3.397014, 0.233562, 18.90288], [4.75618, 2.520916, 19.515899], [3.397014, 4.768518, 20.141892], [4.75618, 7.015633, 20.797578], [3.397014, 1.164961, 0.329285], [4.75618, 3.412075, 0.98497], [3.397014, 5.659678, 1.610963], [4.75618, 7.947032, 2.223982], [3.397014, 2.05778, 2.906798], [4.75618, 4.274973, 3.576485], [3.397014, 6.612492, 4.125717], [4.75618, 0.633068, 4.744258], [4.75618, 3.47003, 15.294155], [3.397014, 5.645598, 14.675613], [4.75618, 7.983117, 14.126381], [3.397014, 2.045318, 13.456694], [4.75618, 4.311058, 12.773879], [3.397014, 6.598411, 12.160859], [4.75618, 0.691023, 11.534866], [3.397014, 2.938137, 10.879181], [4.75618, 5.242457, 10.247682], [3.397014, 7.489571, 9.591996], [4.75618, 1.582182, 8.966003], [3.397014, 3.869536, 8.352984], [4.75618, 6.135276, 7.670168], [3.397014, 0.197477, 7.000481], [4.75618, 2.534996, 6.451249], [3.397014, 4.710563, 5.832708], [6.115345, 7.547526, 16.382604], [7.47451, 1.568102, 17.001145], [6.115345, 3.905621, 17.550378], [7.47451, 6.122814, 18.220064], [6.115345, 0.233562, 18.90288], [7.47451, 2.520916, 19.515899], [6.115345, 4.768518, 20.141892], [7.47451, 7.015633, 20.797578], [6.115345, 1.164961, 0.329285], [7.47451, 3.412075, 0.98497], [6.115345, 5.659678, 1.610963], [7.47451, 7.947032, 2.223982], [6.115345, 2.05778, 2.906798], [7.47451, 4.274973, 3.576485], [6.115345, 6.612492, 4.125717], [7.47451, 0.633068, 4.744258], [7.47451, 3.47003, 15.294155], [6.115345, 5.645598, 14.675613], [7.47451, 7.983117, 14.126381], [6.115345, 2.045318, 13.456694], [7.47451, 4.311058, 12.773879], [6.115345, 6.598411, 12.160859], [7.47451, 0.691023, 11.534866], [6.115345, 2.938137, 10.879181], [7.47451, 5.242457, 10.247682], [6.115345, 7.489571, 9.591996], [7.47451, 1.582182, 8.966003], [6.115345, 3.869536, 8.352984], [7.47451, 6.135276, 7.670168], [6.115345, 0.197477, 7.000481], [7.47451, 2.534996, 6.451249], [6.115345, 4.710563, 5.832708]]}, "relaxed_by_dft_angstrom": {"symbols": ["Ir", "Ir", "Ir", "Ir", "Ir", "Ir", "Ir", "Ir", "Ir", "Ir", "Ir", "Ir", "Ir", "Ir", "Ir", "Ir", "Ir", "Ir", "Ir", "Ir", "Ir", "Ir", "Ir", "Ir", "Ir", "Ir", "Ir", "Ir", "Ir", "Ir", "Ir", "Ir", "Ir", "Ir", "Ir", "Ir", "Ir", "Ir", "Ir", "Ir", "Ir", "Ir", "Ir", "Ir", "Ir", "Ir", "Ir", "Ir", "Ir", "Ir", "Ir", "Ir", "Ir", "Ir", "Ir", "Ir", "Ir", "Ir", "Ir", "Ir", "Ir", "Ir", "Ir", "Ir", "Ir", "Ir", "Ir", "Ir", "Ir", "Ir", "Ir", "Ir", "Ir", "Ir", "Ir", "Ir", "Ir", "Ir", "Ir", "Ir", "Ir", "Ir", "Ir", "Ir", "Ir", "Ir", "Ir", "Ir", "Ir", "Ir", "Ir", "Ir", "Ir", "Ir", "Ir", "Ir"], "cell": [[8.154992, 0.0, 0.0], [0.0, 8.154992, 0.0], [0.0, 0.0, 21.099792]], "positions": [[0.678684, 7.545888, 16.38492], [2.037849, 1.570684, 17.001406], [0.678684, 3.912919, 17.555837], [2.037849, 6.133328, 18.237597], [0.678684, 0.245421, 18.905398], [2.037849, 2.519576, 19.513213], [0.678684, 4.77002, 20.144828], [2.037849, 7.016906, 20.796733], [0.678684, 1.163688, 0.330129], [2.037849, 3.410573, 0.982035], [0.678684, 5.661018, 1.613649], [2.037849, 7.935173, 2.221464], [0.678684, 2.047265, 2.889265], [2.037849, 4.267675, 3.571025], [0.678684, 6.609909, 4.125457], [2.037849, 0.634706, 4.741943], [2.037849, 3.468392, 15.291839], [0.678684, 5.64818, 14.675353], [2.037849, 7.990415, 14.120921], [0.678684, 2.055832, 13.439161], [2.037849, 4.322917, 12.77136], [0.678684, 6.597072, 12.163545], [2.037849, 0.692524, 11.531931], [0.678684, 2.93941, 10.880025], [2.037849, 5.241184, 10.246837], [0.678684, 7.488069, 9.594932], [2.037849, 1.583522, 8.963317], [0.678684, 3.857677, 8.355502], [2.037849, 6.124761, 7.687701], [0.678684, 0.190179, 7.005941], [2.037849, 2.532413, 6.45151], [0.678684, 4.712202, 5.835024], [3.397014, 7.545888, 16.38492], [4.75618, 1.570684, 17.001406], [3.397014, 3.912919, 17.555837], [4.75618, 6.133328, 18.237597], [3.397014, 0.245421, 18.905398], [4.75618, 2.519576, 19.513213], [3.397014, 4.77002, 20.144828], [4.75618, 7.016906, 20.796733], [3.397014, 1.163688, 0.330129], [4.75618, 3.410573, 0.982035], [3.397014, 5.661018, 1.613649], [4.75618, 7.935173, 2.221464], [3.397014, 2.047265, 2.889265], [4.75618, 4.267675, 3.571025], [3.397014, 6.609909, 4.125457], [4.75618, 0.634706, 4.741943], [4.75618, 3.468392, 15.291839], [3.397014, 5.64818, 14.675353], [4.75618, 7.990415, 14.120921], [3.397014, 2.055832, 13.439161], [4.75618, 4.322917, 12.77136], [3.397014, 6.597072, 12.163545], [4.75618, 0.692524, 11.531931], [3.397014, 2.93941, 10.880025], [4.75618, 5.241184, 10.246837], [3.397014, 7.488069, 9.594932], [4.75618, 1.583522, 8.963317], [3.397014, 3.857677, 8.355502], [4.75618, 6.124761, 7.687701], [3.397014, 0.190179, 7.005941], [4.75618, 2.532413, 6.45151], [3.397014, 4.712202, 5.835024], [6.115345, 7.545888, 16.38492], [7.47451, 1.570684, 17.001406], [6.115345, 3.912919, 17.555837], [7.47451, 6.133328, 18.237597], [6.115345, 0.245421, 18.905398], [7.47451, 2.519576, 19.513213], [6.115345, 4.77002, 20.144828], [7.47451, 7.016906, 20.796733], [6.115345, 1.163688, 0.330129], [7.47451, 3.410573, 0.982035], [6.115345, 5.661018, 1.613649], [7.47451, 7.935173, 2.221464], [6.115345, 2.047265, 2.889265], [7.47451, 4.267675, 3.571025], [6.115345, 6.609909, 4.125457], [7.47451, 0.634706, 4.741943], [7.47451, 3.468392, 15.291839], [6.115345, 5.64818, 14.675353], [7.47451, 7.990415, 14.120921], [6.115345, 2.055832, 13.439161], [7.47451, 4.322917, 12.77136], [6.115345, 6.597072, 12.163545], [7.47451, 0.692524, 11.531931], [6.115345, 2.93941, 10.880025], [7.47451, 5.241184, 10.246837], [6.115345, 7.488069, 9.594932], [7.47451, 1.583522, 8.963317], [6.115345, 3.857677, 8.355502], [7.47451, 6.124761, 7.687701], [6.115345, 0.190179, 7.005941], [7.47451, 2.532413, 6.45151], [6.115345, 4.712202, 5.835024]]}}, {"cell": "Σ9(221) tilt boundary with one Be", "site": "interstitial, with like sites only 2.72 Å apart, 8 neighbours at 2.15–2.51 Å and the next at 3.35", "energy_from_the_grain_eV": -0.996, "k_mesh": [4, 4, 2], "energy_eV": -1147160.5972789773, "stress_GPa": [[1.0322, -0.0, -0.0], [-0.0, -0.7052, -0.1535], [-0.0, -0.1535, -2.9474]], "total_site_moment_bohr_magnetons": 0.0, "start_made_by": "relaxation in the learned potential PET-OMat", "start_angstrom": {"symbols": ["Ir", "Ir", "Ir", "Ir", "Ir", "Ir", "Ir", "Ir", "Ir", "Ir", "Ir", "Ir", "Ir", "Ir", "Ir", "Ir", "Ir", "Ir", "Ir", "Ir", "Ir", "Ir", "Ir", "Ir", "Ir", "Ir", "Ir", "Ir", "Ir", "Ir", "Ir", "Ir", "Ir", "Ir", "Ir", "Ir", "Ir", "Ir", "Ir", "Ir", "Ir", "Ir", "Ir", "Ir", "Ir", "Ir", "Ir", "Ir", "Ir", "Ir", "Ir", "Ir", "Ir", "Ir", "Ir", "Ir", "Ir", "Ir", "Ir", "Ir", "Ir", "Ir", "Ir", "Ir", "Ir", "Ir", "Ir", "Ir", "Ir", "Ir", "Ir", "Ir", "Ir", "Ir", "Ir", "Ir", "Ir", "Ir", "Ir", "Ir", "Ir", "Ir", "Ir", "Ir", "Ir", "Ir", "Ir", "Ir", "Ir", "Ir", "Ir", "Ir", "Ir", "Ir", "Ir", "Ir", "Be"], "cell": [[8.154992, 0.0, 0.0], [0.0, 8.154992, 0.0], [0.0, 0.0, 21.099792]], "positions": [[0.681389, 7.542774, 16.384247], [2.052334, 1.549565, 17.017523], [0.686467, 3.873435, 17.596673], [2.052334, 6.163451, 18.36056], [0.688976, 0.242729, 18.927541], [2.052334, 2.511277, 19.53112], [0.688878, 4.770628, 20.170578], [2.052334, 7.033817, 20.868058], [0.691742, 1.159914, 0.350092], [2.052334, 3.408742, 0.994101], [0.69017, 5.658251, 1.634204], [2.052334, 7.939285, 2.253901], [0.692478, 2.048343, 2.899262], [2.052334, 4.266248, 3.576089], [0.692028, 6.608741, 4.148054], [2.052334, 0.636238, 4.746458], [2.052334, 3.401757, 15.268579], [0.639224, 5.66988, 14.574], [2.052334, 7.983009, 14.109255], [0.685887, 2.048864, 13.422959], [2.052334, 4.307915, 12.739385], [0.696196, 6.595031, 12.116304], [2.052334, 0.682684, 11.515593], [0.691928, 2.925201, 10.864783], [2.052334, 5.229644, 10.227514], [0.692142, 7.479817, 9.573229], [2.052334, 1.570386, 8.9504], [0.692759, 3.844676, 8.346722], [2.052334, 6.111949, 7.678117], [0.692629, 0.173345, 6.991109], [2.052334, 2.523493, 6.450615], [0.693552, 4.69649, 5.834064], [3.423279, 7.542774, 16.384247], [4.772775, 1.577713, 17.023526], [3.418201, 3.873435, 17.596673], [4.780701, 6.131615, 18.250494], [3.415692, 0.242729, 18.927541], [4.777896, 2.512311, 19.544009], [3.41579, 4.770628, 20.170578], [4.772351, 7.014609, 20.814813], [3.412926, 1.159914, 0.350092], [4.772454, 3.409845, 0.998442], [3.414498, 5.658251, 1.634204], [4.771783, 7.929273, 2.236378], [3.41219, 2.048343, 2.899262], [4.771251, 4.262376, 3.579775], [3.41264, 6.608741, 4.148054], [4.77148, 0.634349, 4.741482], [4.773351, 3.46479, 15.287819], [3.465444, 5.66988, 14.574], [4.766695, 7.985079, 14.107652], [3.418781, 2.048864, 13.422959], [4.777326, 4.296765, 12.739307], [3.408472, 6.595031, 12.116304], [4.773975, 0.682095, 11.513668], [3.41274, 2.925201, 10.864783], [4.773703, 5.229797, 10.229393], [3.412526, 7.479817, 9.573229], [4.769451, 1.56767, 8.944558], [3.411909, 3.844676, 8.346722], [4.770765, 6.11268, 7.678118], [3.412039, 0.173345, 6.991109], [4.77058, 2.522888, 6.444918], [3.411116, 4.69649, 5.834064], [6.12983, 7.541239, 16.385351], [7.486885, 1.577713, 17.023526], [6.12983, 3.907109, 17.567068], [7.478959, 6.131615, 18.250494], [6.12983, 0.242699, 18.918714], [7.481764, 2.512311, 19.544009], [6.12983, 4.771966, 20.162905], [7.487309, 7.014609, 20.814813], [6.12983, 1.158337, 0.352383], [7.487206, 3.409845, 0.998442], [6.12983, 5.659715, 1.630885], [7.487877, 7.929273, 2.236378], [6.12983, 2.044609, 2.903595], [7.488409, 4.262376, 3.579775], [6.12983, 6.608251, 4.142621], [7.48818, 0.634349, 4.741482], [7.486309, 3.46479, 15.287819], [6.12983, 5.63647, 14.658124], [7.492965, 7.985079, 14.107652], [6.12983, 2.047228, 13.42632], [7.482334, 4.296765, 12.739307], [6.12983, 6.590132, 12.146849], [7.485685, 0.682095, 11.513668], [6.12983, 2.917676, 10.850723], [7.485957, 5.229797, 10.229393], [6.12983, 7.475031, 9.579212], [7.490209, 1.56767, 8.944558], [6.12983, 3.844683, 8.344409], [7.488895, 6.11268, 7.678118], [6.12983, 0.173874, 6.994362], [7.48908, 2.522888, 6.444918], [6.12983, 4.698651, 5.833685], [2.052334, 5.451628, 16.3075]]}, "relaxed_by_dft_angstrom": {"symbols": ["Ir", "Ir", "Ir", "Ir", "Ir", "Ir", "Ir", "Ir", "Ir", "Ir", "Ir", "Ir", "Ir", "Ir", "Ir", "Ir", "Ir", "Ir", "Ir", "Ir", "Ir", "Ir", "Ir", "Ir", "Ir", "Ir", "Ir", "Ir", "Ir", "Ir", "Ir", "Ir", "Ir", "Ir", "Ir", "Ir", "Ir", "Ir", "Ir", "Ir", "Ir", "Ir", "Ir", "Ir", "Ir", "Ir", "Ir", "Ir", "Ir", "Ir", "Ir", "Ir", "Ir", "Ir", "Ir", "Ir", "Ir", "Ir", "Ir", "Ir", "Ir", "Ir", "Ir", "Ir", "Ir", "Ir", "Ir", "Ir", "Ir", "Ir", "Ir", "Ir", "Ir", "Ir", "Ir", "Ir", "Ir", "Ir", "Ir", "Ir", "Ir", "Ir", "Ir", "Ir", "Ir", "Ir", "Ir", "Ir", "Ir", "Ir", "Ir", "Ir", "Ir", "Ir", "Ir", "Ir", "Be"], "cell": [[8.154992, 0.0, 0.0], [0.0, 8.154992, 0.0], [0.0, 0.0, 21.099792]], "positions": [[0.680058, 7.549536, 16.385482], [2.052334, 1.556847, 17.021105], [0.680822, 3.882349, 17.590889], [2.052334, 6.159361, 18.340762], [0.690563, 0.243638, 18.92738], [2.052334, 2.517122, 19.534295], [0.688655, 4.772434, 20.170335], [2.052334, 7.03475, 20.866853], [0.692407, 1.161924, 0.348557], [2.052334, 3.409418, 0.996551], [0.69082, 5.658525, 1.632697], [2.052334, 7.942976, 2.256874], [0.692203, 2.050171, 2.901905], [2.052334, 4.269199, 3.576742], [0.692084, 6.608201, 4.144786], [2.052334, 0.632554, 4.74961], [2.052334, 3.400135, 15.273329], [0.640906, 5.666439, 14.587005], [2.052334, 7.971261, 14.100143], [0.685338, 2.044888, 13.427279], [2.052334, 4.30063, 12.740396], [0.696042, 6.58977, 12.116417], [2.052334, 0.678891, 11.513581], [0.690915, 2.923218, 10.865055], [2.052334, 5.229133, 10.227366], [0.692907, 7.479547, 9.57152], [2.052334, 1.570501, 8.951552], [0.692261, 3.845215, 8.346702], [2.052334, 6.114281, 7.674404], [0.691318, 0.175264, 6.991527], [2.052334, 2.525445, 6.448177], [0.692923, 4.698762, 5.835206], [3.42461, 7.549536, 16.385482], [4.770494, 1.580488, 17.027632], [3.423846, 3.882349, 17.590889], [4.785308, 6.13349, 18.250591], [3.414105, 0.243638, 18.92738], [4.777452, 2.515807, 19.543484], [3.416013, 4.772434, 20.170335], [4.769843, 7.016689, 20.814735], [3.412261, 1.161924, 0.348557], [4.771792, 3.410748, 0.998064], [3.413848, 5.658525, 1.632697], [4.771178, 7.933962, 2.235981], [3.412465, 2.050171, 2.901905], [4.772037, 4.263379, 3.579598], [3.412584, 6.608201, 4.144786], [4.773407, 0.630212, 4.743263], [4.774961, 3.45213, 15.281109], [3.463762, 5.666439, 14.587005], [4.762904, 7.976167, 14.105349], [3.41933, 2.044888, 13.427279], [4.773852, 4.298989, 12.741443], [3.408626, 6.58977, 12.116417], [4.772554, 0.680303, 11.517601], [3.413753, 2.923218, 10.865055], [4.77317, 5.227895, 10.228002], [3.411761, 7.479547, 9.57152], [4.769062, 1.567732, 8.946946], [3.412407, 3.845215, 8.346702], [4.771208, 6.113782, 7.677581], [3.41335, 0.175264, 6.991527], [4.770335, 2.522772, 6.443545], [3.411745, 4.698762, 5.835206], [6.12983, 7.546572, 16.383035], [7.489166, 1.580488, 17.027632], [6.12983, 3.914073, 17.561437], [7.474352, 6.13349, 18.250591], [6.12983, 0.246004, 18.921357], [7.482208, 2.515807, 19.543484], [6.12983, 4.772853, 20.163411], [7.489817, 7.016689, 20.814735], [6.12983, 1.158823, 0.35421], [7.487868, 3.410748, 0.998064], [6.12983, 5.661004, 1.629752], [7.488482, 7.933962, 2.235981], [6.12983, 2.045512, 2.905861], [7.487623, 4.263379, 3.579598], [6.12983, 6.605538, 4.136701], [7.486253, 0.630212, 4.743263], [7.484699, 3.45213, 15.281109], [6.12983, 5.629462, 14.662405], [7.496756, 7.976167, 14.105349], [6.12983, 2.041323, 13.425635], [7.485808, 4.298989, 12.741443], [6.12983, 6.58451, 12.144767], [7.487106, 0.680303, 11.517601], [6.12983, 2.915814, 10.851395], [7.48649, 5.227895, 10.228002], [6.12983, 7.475251, 9.580708], [7.490598, 1.567732, 8.946946], [6.12983, 3.84576, 8.343293], [7.488452, 6.113782, 7.677581], [6.12983, 0.175533, 6.997351], [7.489325, 2.522772, 6.443545], [6.12983, 4.699848, 5.833728], [2.052334, 5.453473, 16.3062]]}}, {"cell": "clean Σ5(100) twist boundary", "k_mesh": [4, 4, 2], "energy_eV": -1194859.4701847893, "stress_GPa": [[1.1588, 0.0, -0.0], [0.0, 1.1588, -0.0], [-0.0, -0.0, -0.0754]], "total_site_moment_bohr_magnetons": 0.0, "start_made_by": "relaxation in the learned potential PET-OMat", "start_angstrom": {"symbols": ["Ir", "Ir", "Ir", "Ir", "Ir", "Ir", "Ir", "Ir", "Ir", "Ir", "Ir", "Ir", "Ir", "Ir", "Ir", "Ir", "Ir", "Ir", "Ir", "Ir", "Ir", "Ir", "Ir", "Ir", "Ir", "Ir", "Ir", "Ir", "Ir", "Ir", "Ir", "Ir", "Ir", "Ir", "Ir", "Ir", "Ir", "Ir", "Ir", "Ir", "Ir", "Ir", "Ir", "Ir", "Ir", "Ir", "Ir", "Ir", "Ir", "Ir", "Ir", "Ir", "Ir", "Ir", "Ir", "Ir", "Ir", "Ir", "Ir", "Ir", "Ir", "Ir", "Ir", "Ir", "Ir", "Ir", "Ir", "Ir", "Ir", "Ir", "Ir", "Ir", "Ir", "Ir", "Ir", "Ir", "Ir", "Ir", "Ir", "Ir", "Ir", "Ir", "Ir", "Ir", "Ir", "Ir", "Ir", "Ir", "Ir", "Ir", "Ir", "Ir", "Ir", "Ir", "Ir", "Ir", "Ir", "Ir", "Ir", "Ir"], "cell": [[8.154992, -2.718331, 0.0], [2.718331, 8.154992, 0.0], [0.0, 0.0, 19.742347]], "positions": [[7.869283, 2.595822, 15.988412], [2.447901, 2.577723, 15.988412], [2.449311, 5.312743, 15.67118], [10.605713, 5.329432, 15.988412], [7.902661, -0.125328, 15.988412], [9.24627, 3.935602, 17.812352], [3.807344, 3.971553, 17.812352], [6.508831, 1.234114, 17.812352], [1.090146, 1.235247, 17.849702], [9.263113, 1.236379, 17.812352], [10.581943, 5.308382, 0.010557], [7.881611, -0.101558, 0.010557], [7.890333, 2.572052, 0.010557], [2.471671, 2.598773, 0.010557], [2.449311, 5.312743, 0.010557], [1.090146, 1.235247, 1.913758], [9.263113, 1.236379, 1.951109], [9.24627, 3.935602, 1.951109], [3.807344, 3.971553, 1.951109], [6.508831, 1.234114, 1.951109], [2.447901, 2.577723, 3.775049], [2.449311, 5.312743, 4.09228], [5.169051, 2.611102, 3.775049], [7.902661, -0.125328, 3.775049], [7.869283, 2.595822, 3.775049], [8.715669, 2.313693, 13.646222], [2.73003, 3.424109, 13.646222], [10.323584, 4.483046, 13.646222], [7.056275, 0.1568, 13.646222], [1.090146, 1.235247, 13.963454], [2.449311, 5.312743, 11.784931], [4.635667, 3.695446, 11.822282], [6.784939, 2.062438, 11.822282], [8.987006, 0.408056, 11.822282], [8.417947, 4.211709, 11.822282], [7.087378, 0.163186, 9.88173], [1.090146, 1.235247, 9.88173], [8.684567, 2.307308, 9.88173], [2.736415, 3.393007, 9.88173], [10.317198, 4.514148, 9.88173], [8.987006, 0.408056, 7.941179], [2.981285, 1.493379, 7.941179], [2.449311, 5.312743, 7.978529], [4.635667, 3.695446, 7.941179], [6.784939, 2.062438, 7.941179], [2.73003, 3.424109, 6.117239], [10.323584, 4.483046, 6.117239], [7.056275, 0.1568, 6.117239], [1.090146, 1.235247, 5.800007], [8.715669, 2.313693, 6.117239], [2.432621, -0.122508, 15.988412], [7.884562, 5.296053, 15.988412], [5.167641, -0.123918, 15.67118], [5.169051, 2.611102, 15.988412], [5.184331, 5.311333, 15.988412], [3.809609, 1.217271, 17.812352], [6.525674, -1.465108, 17.812352], [3.7905, 6.670776, 17.812352], [6.526807, 3.953578, 17.849702], [6.544783, 6.673041, 17.812352], [5.145281, 2.590051, 0.010557], [5.163281, 5.335103, 0.010557], [2.453672, -0.146278, 0.010557], [7.908332, 5.317104, 0.010557], [5.167641, -0.123918, 0.010557], [6.526807, 3.953578, 1.913758], [6.544783, 6.673041, 1.951109], [3.809609, 1.217271, 1.951109], [6.525674, -1.465108, 1.951109], [3.7905, 6.670776, 1.951109], [7.884562, 5.296053, 3.775049], [5.167641, -0.123918, 4.09228], [10.605713, 5.329432, 3.775049], [5.184331, 5.311333, 3.775049], [2.432621, -0.122508, 3.775049], [3.279008, -0.404637, 13.646222], [8.166691, 6.14244, 13.646222], [4.886923, 1.764716, 13.646222], [4.337945, 5.593462, 13.646222], [6.526807, 3.953578, 13.963454], [5.167641, -0.123918, 11.784931], [7.353997, -1.741215, 11.822282], [4.066608, 7.499099, 11.822282], [6.268675, 5.844717, 11.822282], [2.981285, 1.493379, 11.822282], [4.369047, 5.599847, 9.88173], [6.526807, 3.953578, 9.88173], [3.247905, -0.411023, 9.88173], [8.173077, 6.111337, 9.88173], [4.880537, 1.795818, 9.88173], [6.268675, 5.844717, 7.941179], [8.417947, 4.211709, 7.941179], [5.167641, -0.123918, 7.978529], [7.353997, -1.741215, 7.941179], [4.066608, 7.499099, 7.941179], [8.166691, 6.14244, 6.117239], [4.886923, 1.764716, 6.117239], [4.337945, 5.593462, 6.117239], [6.526807, 3.953578, 5.800007], [3.279008, -0.404637, 6.117239]]}, "relaxed_by_dft_angstrom": {"symbols": ["Ir", "Ir", "Ir", "Ir", "Ir", "Ir", "Ir", "Ir", "Ir", "Ir", "Ir", "Ir", "Ir", "Ir", "Ir", "Ir", "Ir", "Ir", "Ir", "Ir", "Ir", "Ir", "Ir", "Ir", "Ir", "Ir", "Ir", "Ir", "Ir", "Ir", "Ir", "Ir", "Ir", "Ir", "Ir", "Ir", "Ir", "Ir", "Ir", "Ir", "Ir", "Ir", "Ir", "Ir", "Ir", "Ir", "Ir", "Ir", "Ir", "Ir", "Ir", "Ir", "Ir", "Ir", "Ir", "Ir", "Ir", "Ir", "Ir", "Ir", "Ir", "Ir", "Ir", "Ir", "Ir", "Ir", "Ir", "Ir", "Ir", "Ir", "Ir", "Ir", "Ir", "Ir", "Ir", "Ir", "Ir", "Ir", "Ir", "Ir", "Ir", "Ir", "Ir", "Ir", "Ir", "Ir", "Ir", "Ir", "Ir", "Ir", "Ir", "Ir", "Ir", "Ir", "Ir", "Ir", "Ir", "Ir", "Ir", "Ir"], "cell": [[8.154992, -2.718331, 0.0], [2.718331, 8.154992, 0.0], [0.0, 0.0, 19.742347]], "positions": [[7.865153, 2.603709, 15.983726], [2.440014, 2.573593, 15.983726], [2.449311, 5.312743, 15.682297], [10.6136, 5.333562, 15.983726], [7.906791, -0.133215, 15.983726], [9.245065, 3.939714, 17.816156], [3.808549, 3.967441, 17.816156], [6.512943, 1.235319, 17.816156], [1.090145, 1.235247, 17.852716], [9.259001, 1.235174, 17.816156], [10.582597, 5.306765, 0.010557], [7.879994, -0.102212, 0.010557], [7.89195, 2.572706, 0.010557], [2.471017, 2.60039, 0.010557], [2.449311, 5.312743, 0.010557], [1.090145, 1.235247, 1.910745], [9.259001, 1.235174, 1.947305], [9.245065, 3.939714, 1.947305], [3.808549, 3.967441, 1.947305], [6.512943, 1.235319, 1.947305], [2.440014, 2.573593, 3.779735], [2.449311, 5.312743, 4.081163], [5.176938, 2.615231, 3.779735], [7.906791, -0.133215, 3.779735], [7.865153, 2.603709, 3.779735], [8.723705, 2.317525, 13.650908], [2.726198, 3.432145, 13.650908], [10.327416, 4.47501, 13.650908], [7.04824, 0.152968, 13.650908], [1.090145, 1.235247, 13.952337], [2.449311, 5.312743, 11.781919], [4.632236, 3.692879, 11.818478], [6.787506, 2.059006, 11.818478], [8.984439, 0.411487, 11.818478], [8.421378, 4.214276, 11.818478], [7.088279, 0.161693, 9.88173], [1.090145, 1.235247, 9.88173], [8.683665, 2.308801, 9.88173], [2.734922, 3.392105, 9.88173], [10.318692, 4.51505, 9.88173], [8.984439, 0.411487, 7.944983], [2.984717, 1.495946, 7.944983], [2.449311, 5.312743, 7.981542], [4.632236, 3.692879, 7.944983], [6.787506, 2.059006, 7.944983], [2.726198, 3.432145, 6.112553], [10.327416, 4.47501, 6.112553], [7.04824, 0.152968, 6.112553], [1.090145, 1.235247, 5.811124], [8.723705, 2.317525, 6.112553], [2.428492, -0.114621, 15.983726], [7.876675, 5.291924, 15.983726], [5.167641, -0.123918, 15.682297], [5.176938, 2.615231, 15.983726], [5.188461, 5.303446, 15.983726], [3.808404, 1.221383, 17.816156], [6.526879, -1.46922, 17.816156], [3.794613, 6.671981, 17.816156], [6.526807, 3.953578, 17.852716], [6.540671, 6.671836, 17.816156], [5.145935, 2.588434, 0.010557], [5.161664, 5.334449, 0.010557], [2.455289, -0.145625, 0.010557], [7.907679, 5.318721, 0.010557], [5.167641, -0.123918, 0.010557], [6.526807, 3.953578, 1.910745], [6.540671, 6.671836, 1.947305], [3.808404, 1.221383, 1.947305], [6.526879, -1.46922, 1.947305], [3.794613, 6.671981, 1.947305], [7.876675, 5.291924, 3.779735], [5.167641, -0.123918, 4.081163], [10.6136, 5.333562, 3.779735], [5.188461, 5.303446, 3.779735], [2.428492, -0.114621, 3.779735], [3.287043, -0.400805, 13.650908], [8.162859, 6.150475, 13.650908], [4.890755, 1.75668, 13.650908], [4.329909, 5.58963, 13.650908], [6.526807, 3.953578, 13.952337], [5.167641, -0.123918, 11.781919], [7.350566, -1.743783, 11.818478], [4.069175, 7.495668, 11.818478], [6.266108, 5.848149, 11.818478], [2.984717, 1.495946, 11.818478], [4.369949, 5.598354, 9.88173], [6.526807, 3.953578, 9.88173], [3.247004, -0.40953, 9.88173], [8.171584, 6.110436, 9.88173], [4.88203, 1.796719, 9.88173], [6.266108, 5.848149, 7.944983], [8.421378, 4.214276, 7.944983], [5.167641, -0.123918, 7.981542], [7.350566, -1.743783, 7.944983], [4.069175, 7.495668, 7.944983], [8.162859, 6.150475, 6.112553], [4.890755, 1.75668, 6.112553], [4.329909, 5.58963, 6.112553], [6.526807, 3.953578, 5.811124], [3.287043, -0.400805, 6.112553]]}}, {"cell": "Σ5(100) twist boundary with one Be", "site": "in place of one Ir, 0.1 Å from site 1, with like sites only 2.50 Å apart, 10 neighbours at 2.40–2.76 Å and the next at 3.61", "energy_from_the_grain_eV": -0.359, "k_mesh": [4, 4, 2], "energy_eV": -1183004.704665037, "stress_GPa": [[2.0316, 0.1022, -0.1594], [0.1022, 2.1235, 0.5367], [-0.1594, 0.5367, 1.6201]], "total_site_moment_bohr_magnetons": 0.0, "start_made_by": "relaxation in the learned potential PET-OMat", "start_angstrom": {"symbols": ["Ir", "Ir", "Ir", "Ir", "Ir", "Ir", "Ir", "Ir", "Ir", "Ir", "Ir", "Ir", "Ir", "Ir", "Ir", "Ir", "Ir", "Ir", "Ir", "Ir", "Ir", "Ir", "Ir", "Ir", "Ir", "Ir", "Ir", "Ir", "Ir", "Ir", "Ir", "Ir", "Ir", "Ir", "Ir", "Ir", "Ir", "Ir", "Ir", "Ir", "Ir", "Ir", "Ir", "Ir", "Ir", "Ir", "Ir", "Be", "Ir", "Ir", "Ir", "Ir", "Ir", "Ir", "Ir", "Ir", "Ir", "Ir", "Ir", "Ir", "Ir", "Ir", "Ir", "Ir", "Ir", "Ir", "Ir", "Ir", "Ir", "Ir", "Ir", "Ir", "Ir", "Ir", "Ir", "Ir", "Ir", "Ir", "Ir", "Ir", "Ir", "Ir", "Ir", "Ir", "Ir", "Ir", "Ir", "Ir", "Ir", "Ir", "Ir", "Ir", "Ir", "Ir", "Ir", "Ir", "Ir", "Ir", "Ir", "Ir"], "cell": [[8.154992, -2.718331, 0.0], [2.718331, 8.154992, 0.0], [0.0, 0.0, 19.742347]], "positions": [[7.866742, 2.622618, 15.989828], [2.438347, 2.590125, 15.990817], [2.449592, 5.322643, 15.679003], [10.610266, 5.347303, 15.984754], [7.905975, -0.115321, 15.986679], [9.242566, 3.958746, 17.82716], [3.809883, 3.983306, 17.828371], [6.514381, 1.254557, 17.825147], [1.085278, 1.255195, 17.859134], [9.258479, 1.252119, 17.82599], [10.580695, 5.330004, 0.02392], [7.87573, -0.08278, 0.029569], [7.889799, 2.593061, 0.023571], [2.46721, 2.621301, 0.024125], [2.441072, 5.330436, 0.02828], [1.077771, 1.267741, 1.939386], [9.248909, 1.252746, 1.977413], [9.243129, 3.965612, 1.960604], [3.80614, 3.983531, 1.9633], [6.516231, 1.249469, 1.977829], [2.431243, 2.583574, 3.797329], [2.451178, 5.331204, 4.061865], [5.178819, 2.625724, 3.790807], [7.901451, -0.080006, 3.932288], [7.851701, 2.641736, 3.785372], [8.724325, 2.310033, 13.652926], [2.72748, 3.423949, 13.644947], [10.33695, 4.468798, 13.648994], [7.049695, 0.142125, 13.647832], [1.093004, 1.231545, 13.952409], [2.447091, 5.311279, 11.769919], [4.621133, 3.675829, 11.802197], [6.790132, 2.045452, 11.811773], [8.985222, 0.402306, 11.812165], [8.426996, 4.203972, 11.817749], [7.093562, 0.145067, 9.856072], [1.093869, 1.221941, 9.872262], [8.683047, 2.290709, 9.871942], [2.737403, 3.374886, 9.871165], [10.323701, 4.494503, 9.878636], [8.963101, 0.388554, 7.917149], [2.99396, 1.479247, 7.937101], [2.444098, 5.300207, 7.98113], [4.642896, 3.670473, 7.943953], [6.801059, 2.011189, 7.908451], [2.731636, 3.416814, 6.125032], [10.321705, 4.455837, 6.114813], [6.997942, 0.113651, 6.156487], [1.061856, 1.225885, 5.869753], [8.731492, 2.255212, 6.076822], [2.428945, -0.097751, 15.989066], [7.873639, 5.310506, 15.993482], [5.165187, -0.113334, 15.681802], [5.175645, 2.629604, 15.985882], [5.185967, 5.321109, 15.988757], [3.805587, 1.24084, 17.82706], [6.523574, -1.450384, 17.824059], [3.789914, 6.689952, 17.825774], [6.52619, 3.976133, 17.864395], [6.533858, 6.694816, 17.830486], [5.147715, 2.608984, 0.022878], [5.154927, 5.360511, 0.023755], [2.441018, -0.114242, 0.033229], [7.909307, 5.34508, 0.026029], [5.166627, -0.099689, 0.02505], [6.52456, 3.979204, 1.919844], [6.535947, 6.698347, 1.953952], [3.802853, 1.246995, 1.961305], [6.531453, -1.423435, 1.991135], [3.784239, 6.696409, 1.964882], [7.872751, 5.325296, 3.779735], [5.21938, -0.107369, 4.13323], [10.608851, 5.374652, 3.807329], [5.191005, 5.32495, 3.787152], [2.429192, -0.095212, 3.784502], [3.289606, -0.412238, 13.65052], [8.166388, 6.138844, 13.647702], [4.894241, 1.749313, 13.649547], [4.333258, 5.576119, 13.643279], [6.526095, 3.948627, 13.955235], [5.172034, -0.139691, 11.77384], [7.357093, -1.754584, 11.811253], [4.085371, 7.48347, 11.804753], [6.271418, 5.822175, 11.808292], [2.990084, 1.483918, 11.816573], [4.376162, 5.586014, 9.876101], [6.536408, 3.940272, 9.876466], [3.254768, -0.421448, 9.869343], [8.184565, 6.095661, 9.865928], [4.892557, 1.778043, 9.868107], [6.279839, 5.828519, 7.940378], [8.4255, 4.189251, 7.927237], [5.205142, -0.134987, 7.956926], [7.359324, -1.726706, 7.896703], [4.07355, 7.489143, 7.939558], [8.167718, 6.156453, 6.113069], [4.903883, 1.733069, 6.104192], [4.331104, 5.574865, 6.118822], [6.529314, 3.933509, 5.840039], [3.302793, -0.412278, 6.10271]]}, "relaxed_by_dft_angstrom": {"symbols": ["Ir", "Ir", "Ir", "Ir", "Ir", "Ir", "Ir", "Ir", "Ir", "Ir", "Ir", "Ir", "Ir", "Ir", "Ir", "Ir", "Ir", "Ir", "Ir", "Ir", "Ir", "Ir", "Ir", "Ir", "Ir", "Ir", "Ir", "Ir", "Ir", "Ir", "Ir", "Ir", "Ir", "Ir", "Ir", "Ir", "Ir", "Ir", "Ir", "Ir", "Ir", "Ir", "Ir", "Ir", "Ir", "Ir", "Ir", "Be", "Ir", "Ir", "Ir", "Ir", "Ir", "Ir", "Ir", "Ir", "Ir", "Ir", "Ir", "Ir", "Ir", "Ir", "Ir", "Ir", "Ir", "Ir", "Ir", "Ir", "Ir", "Ir", "Ir", "Ir", "Ir", "Ir", "Ir", "Ir", "Ir", "Ir", "Ir", "Ir", "Ir", "Ir", "Ir", "Ir", "Ir", "Ir", "Ir", "Ir", "Ir", "Ir", "Ir", "Ir", "Ir", "Ir", "Ir", "Ir", "Ir", "Ir", "Ir", "Ir"], "cell": [[8.154992, -2.718331, 0.0], [2.718331, 8.154992, 0.0], [0.0, 0.0, 19.742347]], "positions": [[7.866123, 2.629774, 15.989538], [2.437836, 2.595076, 15.992792], [2.449688, 5.323323, 15.679742], [10.608912, 5.351251, 15.983856], [7.902382, -0.107887, 15.986163], [9.240661, 3.96418, 17.827142], [3.80627, 3.991718, 17.825948], [6.513714, 1.260792, 17.826787], [1.083926, 1.263306, 17.85771], [9.256559, 1.258635, 17.826252], [10.580299, 5.339361, 0.024375], [7.873825, -0.077597, 0.031519], [7.888591, 2.597496, 0.02345], [2.464369, 2.626525, 0.027267], [2.439177, 5.337567, 0.029721], [1.075332, 1.276849, 1.947333], [9.251062, 1.259285, 1.978601], [9.240512, 3.976416, 1.956937], [3.806449, 3.994502, 1.960358], [6.511444, 1.258269, 1.974413], [2.441844, 2.594115, 3.794654], [2.451207, 5.335022, 4.059376], [5.179702, 2.633108, 3.791679], [7.894378, -0.060419, 3.950701], [7.850147, 2.649569, 3.779883], [8.724498, 2.305642, 13.653511], [2.733673, 3.415992, 13.644027], [10.338847, 4.461594, 13.652265], [7.053811, 0.137163, 13.643731], [1.099307, 1.228274, 13.949226], [2.450775, 5.303227, 11.771132], [4.628303, 3.671092, 11.802281], [6.792807, 2.041484, 11.806767], [8.986296, 0.396512, 11.810874], [8.430313, 4.19913, 11.81822], [7.093974, 0.138906, 9.862091], [1.095023, 1.212524, 9.872796], [8.685442, 2.284658, 9.872251], [2.743741, 3.366434, 9.872228], [10.324313, 4.481288, 9.87978], [8.971691, 0.381915, 7.924235], [2.993653, 1.46828, 7.933674], [2.441375, 5.292283, 7.979727], [4.645244, 3.666795, 7.942057], [6.797219, 2.007831, 7.905359], [2.733017, 3.409146, 6.12645], [10.333516, 4.449763, 6.116219], [7.000802, 0.088612, 6.17444], [1.059115, 1.224629, 5.870044], [8.734697, 2.239253, 6.065538], [2.426057, -0.092842, 15.988802], [7.872308, 5.317945, 15.996654], [5.164191, -0.108761, 15.680965], [5.174379, 2.634423, 15.98542], [5.182451, 5.329545, 15.990487], [3.804458, 1.246004, 17.82473], [6.521878, -1.445476, 17.824738], [3.787868, 6.696879, 17.826156], [6.525142, 3.983529, 17.86487], [6.531958, 6.70176, 17.831989], [5.143119, 2.614943, 0.020391], [5.15061, 5.36716, 0.024564], [2.440712, -0.1107, 0.029682], [7.907821, 5.352901, 0.027229], [5.165968, -0.092227, 0.026212], [6.523063, 3.984829, 1.915872], [6.53427, 6.70709, 1.955325], [3.800622, 1.251333, 1.960525], [6.52905, -1.412007, 1.995974], [3.781336, 6.707393, 1.96864], [7.865352, 5.329547, 3.77178], [5.20467, -0.100512, 4.125519], [10.596462, 5.379122, 3.809419], [5.190076, 5.333213, 3.790605], [2.42062, -0.081875, 3.789213], [3.29079, -0.416659, 13.654127], [8.168381, 6.132171, 13.648125], [4.896742, 1.746987, 13.647929], [4.336512, 5.569907, 13.642192], [6.526684, 3.94869, 13.960091], [5.174669, -0.144742, 11.773237], [7.357984, -1.762126, 11.809953], [4.084938, 7.478017, 11.807526], [6.273022, 5.817842, 11.808923], [2.994367, 1.479259, 11.814912], [4.380337, 5.582181, 9.878916], [6.541079, 3.937633, 9.873022], [3.25373, -0.427206, 9.871294], [8.185916, 6.08972, 9.863693], [4.896018, 1.770546, 9.862892], [6.289683, 5.820126, 7.934587], [8.426588, 4.174878, 7.918668], [5.207881, -0.147629, 7.951686], [7.362331, -1.738172, 7.898485], [4.074559, 7.487552, 7.94068], [8.17482, 6.14359, 6.104385], [4.895491, 1.733316, 6.103659], [4.329901, 5.568661, 6.123225], [6.522775, 3.916782, 5.845398], [3.306989, -0.425794, 6.097079]]}}, {"cell": "Σ5(100) twist boundary with one Be", "site": "interstitial, with like sites only 2.57 Å apart, 8 neighbours at 2.13–2.46 Å and the next at 3.03", "energy_from_the_grain_eV": -0.192, "k_mesh": [4, 4, 2], "energy_eV": -1194953.2560343076, "stress_GPa": [[-0.1581, -0.028, 1.1616], [-0.028, -0.2328, -0.3872], [1.1616, -0.3872, -1.8296]], "total_site_moment_bohr_magnetons": 0.0, "start_made_by": "relaxation in the learned potential PET-OMat", "start_angstrom": {"symbols": ["Ir", "Ir", "Ir", "Ir", "Ir", "Ir", "Ir", "Ir", "Ir", "Ir", "Ir", "Ir", "Ir", "Ir", "Ir", "Ir", "Ir", "Ir", "Ir", "Ir", "Ir", "Ir", "Ir", "Ir", "Ir", "Ir", "Ir", "Ir", "Ir", "Ir", "Ir", "Ir", "Ir", "Ir", "Ir", "Ir", "Ir", "Ir", "Ir", "Ir", "Ir", "Ir", "Ir", "Ir", "Ir", "Ir", "Ir", "Ir", "Ir", "Ir", "Ir", "Ir", "Ir", "Ir", "Ir", "Ir", "Ir", "Ir", "Ir", "Ir", "Ir", "Ir", "Ir", "Ir", "Ir", "Ir", "Ir", "Ir", "Ir", "Ir", "Ir", "Ir", "Ir", "Ir", "Ir", "Ir", "Ir", "Ir", "Ir", "Ir", "Ir", "Ir", "Ir", "Ir", "Ir", "Ir", "Ir", "Ir", "Ir", "Ir", "Ir", "Ir", "Ir", "Ir", "Ir", "Ir", "Ir", "Ir", "Ir", "Ir", "Be"], "cell": [[8.154992, -2.718331, 0.0], [2.718331, 8.154992, 0.0], [0.0, 0.0, 19.742347]], "positions": [[7.900138, 2.589616, 15.989855], [2.481557, 2.562741, 15.975334], [2.469275, 5.314358, 15.68887], [10.655389, 5.328566, 15.98609], [7.939939, -0.143773, 15.972635], [9.291195, 3.92551, 17.805301], [3.854994, 3.954206, 17.803384], [6.550391, 1.220942, 17.810349], [1.13845, 1.228314, 17.846394], [9.298146, 1.221261, 17.804404], [10.63315, 5.299517, -0.001278], [7.92941, -0.118449, 0.005825], [7.939897, 2.55604, -0.002926], [2.523919, 2.590965, -0.00248], [2.50577, 5.297162, -0.011966], [1.157784, 1.224769, 1.88935], [9.327555, 1.23641, 1.910498], [9.302034, 3.919266, 1.917764], [3.867297, 3.949002, 1.934574], [6.559657, 1.226031, 1.931853], [2.496617, 2.564429, 3.774381], [2.482788, 5.295929, 4.085235], [5.22724, 2.608792, 3.773473], [8.00099, -0.081548, 3.760964], [7.917352, 2.591104, 3.757555], [8.681552, 2.329145, 13.645704], [2.681543, 3.455547, 13.653911], [10.280012, 4.493441, 13.662928], [7.009678, 0.166313, 13.662923], [1.069165, 1.24893, 13.948191], [2.396648, 5.337745, 11.794688], [4.58143, 3.712061, 11.832174], [6.742134, 2.073266, 11.831154], [8.940146, 0.424358, 11.825209], [8.370243, 4.232493, 11.830257], [7.033295, 0.180256, 9.887386], [1.029236, 1.255266, 9.883898], [8.6296, 2.32614, 9.896138], [2.681418, 3.416689, 9.893675], [10.263987, 4.539434, 9.889289], [8.935787, 0.433988, 7.961359], [2.925587, 1.519747, 7.95375], [2.390803, 5.3372, 7.992815], [4.568465, 3.715279, 7.958639], [6.727697, 2.10303, 7.982715], [2.676385, 3.459079, 6.11974], [10.266399, 4.480286, 6.100229], [6.998173, 0.252724, 6.132249], [1.08568, 1.268564, 5.818846], [8.668674, 2.340663, 6.135657], [2.462644, -0.12214, 15.989736], [7.919948, 5.280129, 15.97263], [5.186926, -0.123658, 15.687368], [5.220995, 2.609062, 15.981648], [5.226131, 5.29645, 15.969784], [3.857287, 1.207243, 17.808342], [6.571396, -1.481471, 17.810692], [3.835962, 6.661018, 17.807762], [6.57823, 3.943885, 17.840872], [6.585923, 6.660767, 17.80209], [5.197779, 2.577902, -0.000463], [5.22744, 5.308179, -0.018959], [2.513581, -0.160204, -0.005033], [7.960364, 5.307308, 0.003922], [5.222671, -0.142546, 0.009314], [6.582579, 3.939942, 1.900397], [6.59824, 6.649969, 1.942465], [3.864279, 1.206849, 1.939463], [6.586864, -1.487348, 1.935412], [3.891387, 6.628481, 1.869642], [7.922945, 5.261437, 3.792983], [5.185495, -0.098042, 4.074365], [10.748227, 5.214814, 3.69894], [5.22976, 5.290671, 3.783403], [2.488332, -0.139007, 3.755625], [3.249502, -0.384426, 13.645823], [8.120721, 6.173454, 13.649469], [4.845301, 1.774826, 13.660225], [4.289867, 5.608538, 13.665775], [6.506096, 3.968751, 13.946689], [5.119129, -0.098579, 11.789166], [7.301894, -1.724971, 11.824866], [4.020622, 7.515867, 11.833467], [6.220742, 5.866091, 11.827796], [2.931418, 1.515866, 11.827216], [4.295858, 5.618707, 9.912171], [6.466583, 3.976891, 9.905178], [3.185914, -0.384315, 9.898244], [8.121085, 6.136873, 9.89449], [4.828344, 1.822823, 9.895691], [6.15688, 5.873316, 8.023571], [8.357825, 4.234001, 7.975449], [5.101535, -0.089815, 8.003861], [7.285993, -1.720392, 7.957801], [4.00429, 7.514619, 7.950748], [7.978199, 6.138156, 6.194272], [4.834266, 1.785213, 6.118832], [4.283496, 5.606092, 6.10981], [6.484228, 3.962116, 5.807976], [3.218831, -0.382507, 6.137588], [6.932628, -1.615272, 4.946606]]}, "relaxed_by_dft_angstrom": {"symbols": ["Ir", "Ir", "Ir", "Ir", "Ir", "Ir", "Ir", "Ir", "Ir", "Ir", "Ir", "Ir", "Ir", "Ir", "Ir", "Ir", "Ir", "Ir", "Ir", "Ir", "Ir", "Ir", "Ir", "Ir", "Ir", "Ir", "Ir", "Ir", "Ir", "Ir", "Ir", "Ir", "Ir", "Ir", "Ir", "Ir", "Ir", "Ir", "Ir", "Ir", "Ir", "Ir", "Ir", "Ir", "Ir", "Ir", "Ir", "Ir", "Ir", "Ir", "Ir", "Ir", "Ir", "Ir", "Ir", "Ir", "Ir", "Ir", "Ir", "Ir", "Ir", "Ir", "Ir", "Ir", "Ir", "Ir", "Ir", "Ir", "Ir", "Ir", "Ir", "Ir", "Ir", "Ir", "Ir", "Ir", "Ir", "Ir", "Ir", "Ir", "Ir", "Ir", "Ir", "Ir", "Ir", "Ir", "Ir", "Ir", "Ir", "Ir", "Ir", "Ir", "Ir", "Ir", "Ir", "Ir", "Ir", "Ir", "Ir", "Ir", "Be"], "cell": [[8.154992, -2.718331, 0.0], [2.718331, 8.154992, 0.0], [0.0, 0.0, 19.742347]], "positions": [[7.913565, 2.582844, 15.993736], [2.496816, 2.55798, 15.970815], [2.480138, 5.312949, 15.690533], [10.670066, 5.324452, 15.988922], [7.948399, -0.147005, 15.970901], [9.302194, 3.92142, 17.805082], [3.867554, 3.949117, 17.801966], [6.561701, 1.216936, 17.813241], [1.151221, 1.225383, 17.848209], [9.311187, 1.217446, 17.804807], [10.644413, 5.295231, -0.000184], [7.940913, -0.122733, 0.005999], [7.953315, 2.552551, 0.000466], [2.534869, 2.588631, -0.000627], [2.521176, 5.292479, -0.013539], [1.173997, 1.221407, 1.887801], [9.336516, 1.230319, 1.913227], [9.313477, 3.915092, 1.921007], [3.876814, 3.946593, 1.933865], [6.571452, 1.223364, 1.931429], [2.512063, 2.558424, 3.777115], [2.491901, 5.292981, 4.089148], [5.239747, 2.606179, 3.770925], [8.013946, -0.084348, 3.763575], [7.923507, 2.584347, 3.75558], [8.666748, 2.331783, 13.641822], [2.665408, 3.461358, 13.651734], [10.264617, 4.497618, 13.668495], [7.000971, 0.168805, 13.664658], [1.057838, 1.254101, 13.945447], [2.383758, 5.34449, 11.793715], [4.568328, 3.715526, 11.833593], [6.729411, 2.078038, 11.830751], [8.928694, 0.427938, 11.822318], [8.35899, 4.235821, 11.830477], [7.021523, 0.18373, 9.887212], [1.015883, 1.259281, 9.88226], [8.616772, 2.331399, 9.892745], [2.671059, 3.41962, 9.894146], [10.253137, 4.54366, 9.889099], [8.924749, 0.438931, 7.961783], [2.907518, 1.524571, 7.949713], [2.382541, 5.345182, 7.990109], [4.559406, 3.719062, 7.959347], [6.716872, 2.103534, 7.979984], [2.664811, 3.464491, 6.122287], [10.245414, 4.483439, 6.089833], [6.986128, 0.258258, 6.129637], [1.076344, 1.270565, 5.806916], [8.659695, 2.338951, 6.137632], [2.473101, -0.126228, 15.99196], [7.934771, 5.274233, 15.967064], [5.199091, -0.126317, 15.690112], [5.23739, 2.604031, 15.983824], [5.235271, 5.292727, 15.967758], [3.867494, 1.202009, 17.809108], [6.583119, -1.484828, 17.808871], [3.847567, 6.656789, 17.81018], [6.592589, 3.941546, 17.841844], [6.599722, 6.65699, 17.799688], [5.207826, 2.574031, -0.000934], [5.24079, 5.301641, -0.020373], [2.52834, -0.164332, -0.00355], [7.97158, 5.304179, 0.004113], [5.235763, -0.147346, 0.010951], [6.593977, 3.94137, 1.903103], [6.607732, 6.645202, 1.945274], [3.881629, 1.199868, 1.943499], [6.597133, -1.492752, 1.932875], [3.897955, 6.628309, 1.868824], [7.941625, 5.251368, 3.803378], [5.194164, -0.102042, 4.086295], [10.761405, 5.215891, 3.697616], [5.234614, 5.290094, 3.784889], [2.496226, -0.143606, 3.754105], [3.238683, -0.381422, 13.643598], [8.106512, 6.17897, 13.646637], [4.830237, 1.780173, 13.664744], [4.280321, 5.611043, 13.667801], [6.49656, 3.974142, 13.945026], [5.107154, -0.093261, 11.78735], [7.290501, -1.720622, 11.826688], [4.007318, 7.521125, 11.835871], [6.208921, 5.869671, 11.825379], [2.920111, 1.517803, 11.826451], [4.281254, 5.621486, 9.913585], [6.451448, 3.982388, 9.906751], [3.17163, -0.378762, 9.896762], [8.109502, 6.140202, 9.893396], [4.818185, 1.827526, 9.893839], [6.151523, 5.87712, 8.024388], [8.346167, 4.237529, 7.972205], [5.086548, -0.082777, 8.005411], [7.274536, -1.718553, 7.960337], [3.993837, 7.5165, 7.947938], [7.968304, 6.146924, 6.195596], [4.818305, 1.789676, 6.116097], [4.279267, 5.608543, 6.108323], [6.475169, 3.965225, 5.804064], [3.209757, -0.38145, 6.139107], [6.931118, -1.619801, 4.946606]]}}, {"cell": "Σ5(100) twist boundary with one Be", "site": "in place of one Ir, 0.1 Å from site 3, with like sites only 2.70 Å apart, 12 neighbours at 2.50–2.82 Å and the next at 3.73", "energy_from_the_grain_eV": -0.093, "k_mesh": [4, 4, 2], "energy_eV": -1183004.453111116, "stress_GPa": [[2.1022, 0.0295, 0.1753], [0.0295, 2.0134, -0.1142], [0.1753, -0.1142, 1.028]], "total_site_moment_bohr_magnetons": 0.0, "start_made_by": "relaxation in the learned potential PET-OMat", "start_angstrom": {"symbols": ["Ir", "Ir", "Ir", "Ir", "Ir", "Ir", "Ir", "Ir", "Ir", "Ir", "Ir", "Ir", "Ir", "Ir", "Ir", "Ir", "Ir", "Ir", "Ir", "Ir", "Ir", "Ir", "Ir", "Ir", "Ir", "Ir", "Ir", "Ir", "Ir", "Ir", "Ir", "Ir", "Be", "Ir", "Ir", "Ir", "Ir", "Ir", "Ir", "Ir", "Ir", "Ir", "Ir", "Ir", "Ir", "Ir", "Ir", "Ir", "Ir", "Ir", "Ir", "Ir", "Ir", "Ir", "Ir", "Ir", "Ir", "Ir", "Ir", "Ir", "Ir", "Ir", "Ir", "Ir", "Ir", "Ir", "Ir", "Ir", "Ir", "Ir", "Ir", "Ir", "Ir", "Ir", "Ir", "Ir", "Ir", "Ir", "Ir", "Ir", "Ir", "Ir", "Ir", "Ir", "Ir", "Ir", "Ir", "Ir", "Ir", "Ir", "Ir", "Ir", "Ir", "Ir", "Ir", "Ir", "Ir", "Ir", "Ir", "Ir"], "cell": [[8.154992, -2.718331, 0.0], [2.718331, 8.154992, 0.0], [0.0, 0.0, 19.742347]], "positions": [[7.858674, 2.607437, 15.974182], [2.434381, 2.577497, 15.982516], [2.436494, 5.318075, 15.676424], [10.608614, 5.341034, 15.978976], [7.901108, -0.123064, 15.970599], [9.241142, 3.941709, 17.812919], [3.806221, 3.967454, 17.813514], [6.506092, 1.238601, 17.810049], [1.085141, 1.239123, 17.849111], [9.252032, 1.23667, 17.811743], [10.580274, 5.308444, 0.0117], [7.87634, -0.0997, 0.011671], [7.889201, 2.575908, 0.011139], [2.46778, 2.602499, 0.011503], [2.446129, 5.314118, 0.010359], [1.087752, 1.236824, 1.916045], [9.256908, 1.236779, 1.950168], [9.243416, 3.941789, 1.951087], [3.807757, 3.969587, 1.949878], [6.51165, 1.237899, 1.952311], [2.439189, 2.577839, 3.785303], [2.448998, 5.318561, 4.091538], [5.175636, 2.616991, 3.787201], [7.907731, -0.1319, 3.786975], [7.866255, 2.606045, 3.786762], [8.688244, 2.315831, 13.62517], [2.735998, 3.438495, 13.65545], [10.322947, 4.485001, 13.647818], [7.058545, 0.198142, 13.613254], [1.105238, 1.246764, 13.949976], [2.422385, 5.316701, 11.794032], [4.672081, 3.686611, 11.831998], [6.739269, 2.11101, 11.875214], [8.971218, 0.41763, 11.820619], [8.395016, 4.173834, 11.830191], [7.091902, 0.181037, 9.904457], [1.099393, 1.241021, 9.887595], [8.675061, 2.301873, 9.897515], [2.75104, 3.394207, 9.892108], [10.316298, 4.518633, 9.89327], [8.989708, 0.412316, 7.955868], [2.991319, 1.498799, 7.957662], [2.45125, 5.31188, 7.997864], [4.639253, 3.690876, 7.954971], [6.793969, 2.058644, 7.968813], [2.731134, 3.43396, 6.119504], [10.330554, 4.488736, 6.129848], [7.054903, 0.153205, 6.124355], [1.106474, 1.237094, 5.823683], [8.726506, 2.323069, 6.122124], [2.430385, -0.111084, 15.981851], [7.874806, 5.300829, 15.986223], [5.174291, -0.119187, 15.672078], [5.173552, 2.614722, 15.96545], [5.186357, 5.308978, 15.985132], [3.804825, 1.227189, 17.813739], [6.526592, -1.463102, 17.815408], [3.789469, 6.673135, 17.810455], [6.521212, 3.955468, 17.847203], [6.536908, 6.675385, 17.818821], [5.14427, 2.591812, 0.011716], [5.159778, 5.337882, 0.011629], [2.450394, -0.142219, 0.010525], [7.904631, 5.320145, 0.010767], [5.16501, -0.120373, 0.012768], [6.525384, 3.955642, 1.915338], [6.53809, 6.673963, 1.950475], [3.8056, 1.224187, 1.951298], [6.525373, -1.467299, 1.952117], [3.793591, 6.674551, 1.951423], [7.875398, 5.295103, 3.786103], [5.16928, -0.121548, 4.091547], [10.613798, 5.334573, 3.788258], [5.186081, 5.305244, 3.78702], [2.430626, -0.113234, 3.788144], [3.303821, -0.395353, 13.653152], [8.167024, 6.160037, 13.65194], [4.946465, 1.773792, 13.604486], [4.32333, 5.594645, 13.654663], [6.525308, 3.96312, 13.944761], [5.18294, -0.10615, 11.776251], [7.353156, -1.719361, 11.829278], [4.072528, 7.50483, 11.827597], [6.275279, 5.836364, 11.827232], [3.015416, 1.504791, 11.829883], [4.371442, 5.595772, 9.895369], [6.532034, 3.932841, 9.913415], [3.252679, -0.414119, 9.890668], [8.174996, 6.107887, 9.89237], [4.907129, 1.795151, 9.905893], [6.27178, 5.844961, 7.963899], [8.421884, 4.213246, 7.958018], [5.17404, -0.12165, 7.996081], [7.353225, -1.743788, 7.96068], [4.074168, 7.497763, 7.955964], [8.165005, 6.152247, 6.121674], [4.896793, 1.75509, 6.124682], [4.325474, 5.590717, 6.127626], [6.524039, 3.956291, 5.820765], [3.292226, -0.410057, 6.126636]]}, "relaxed_by_dft_angstrom": {"symbols": ["Ir", "Ir", "Ir", "Ir", "Ir", "Ir", "Ir", "Ir", "Ir", "Ir", "Ir", "Ir", "Ir", "Ir", "Ir", "Ir", "Ir", "Ir", "Ir", "Ir", "Ir", "Ir", "Ir", "Ir", "Ir", "Ir", "Ir", "Ir", "Ir", "Ir", "Ir", "Ir", "Be", "Ir", "Ir", "Ir", "Ir", "Ir", "Ir", "Ir", "Ir", "Ir", "Ir", "Ir", "Ir", "Ir", "Ir", "Ir", "Ir", "Ir", "Ir", "Ir", "Ir", "Ir", "Ir", "Ir", "Ir", "Ir", "Ir", "Ir", "Ir", "Ir", "Ir", "Ir", "Ir", "Ir", "Ir", "Ir", "Ir", "Ir", "Ir", "Ir", "Ir", "Ir", "Ir", "Ir", "Ir", "Ir", "Ir", "Ir", "Ir", "Ir", "Ir", "Ir", "Ir", "Ir", "Ir", "Ir", "Ir", "Ir", "Ir", "Ir", "Ir", "Ir", "Ir", "Ir", "Ir", "Ir", "Ir", "Ir"], "cell": [[8.154992, -2.718331, 0.0], [2.718331, 8.154992, 0.0], [0.0, 0.0, 19.742347]], "positions": [[7.858892, 2.609585, 15.974119], [2.43186, 2.577299, 15.984184], [2.439294, 5.320937, 15.67855], [10.601473, 5.341778, 15.97964], [7.897114, -0.118859, 15.971053], [9.237437, 3.940944, 17.8121], [3.80104, 3.968633, 17.813682], [6.4991, 1.238104, 17.808412], [1.079595, 1.238068, 17.847696], [9.246196, 1.234545, 17.811062], [10.576443, 5.306523, 0.010774], [7.873268, -0.099177, 0.011557], [7.883942, 2.57592, 0.010741], [2.463018, 2.601387, 0.010842], [2.439938, 5.312739, 0.010451], [1.082848, 1.23559, 1.914548], [9.253175, 1.235887, 1.951322], [9.239638, 3.941398, 1.951419], [3.802773, 3.968249, 1.950242], [6.507893, 1.237799, 1.952101], [2.435613, 2.57738, 3.78334], [2.448499, 5.317954, 4.086066], [5.17069, 2.614764, 3.787362], [7.901819, -0.131829, 3.785759], [7.862123, 2.605708, 3.788459], [8.702172, 2.318903, 13.628824], [2.738763, 3.434061, 13.656571], [10.325074, 4.485193, 13.645652], [7.067601, 0.197802, 13.612837], [1.099841, 1.244083, 13.947066], [2.431444, 5.318285, 11.792619], [4.678011, 3.685113, 11.835908], [6.742725, 2.129141, 11.909112], [8.976159, 0.421274, 11.824113], [8.401485, 4.172255, 11.828172], [7.094823, 0.183502, 9.900948], [1.105069, 1.242657, 9.885472], [8.677043, 2.301192, 9.895848], [2.757507, 3.394161, 9.890612], [10.314823, 4.521931, 9.892283], [8.992442, 0.412705, 7.95678], [2.992375, 1.50299, 7.956937], [2.461311, 5.309926, 7.994697], [4.64389, 3.691909, 7.953039], [6.799997, 2.058339, 7.967459], [2.733882, 3.431736, 6.116741], [10.334835, 4.491934, 6.131591], [7.060585, 0.151781, 6.125239], [1.110767, 1.233704, 5.821057], [8.732726, 2.324919, 6.122344], [2.422853, -0.111517, 15.977981], [7.870295, 5.301684, 15.988293], [5.167467, -0.118411, 15.681417], [5.166461, 2.621043, 15.964723], [5.184679, 5.311558, 15.986454], [3.801112, 1.22572, 17.81161], [6.522641, -1.463048, 17.814464], [3.783576, 6.672556, 17.809517], [6.518531, 3.954048, 17.848415], [6.53506, 6.676349, 17.817776], [5.138327, 2.590597, 0.009691], [5.15499, 5.33777, 0.009405], [2.447214, -0.142554, 0.008401], [7.900367, 5.319555, 0.010611], [5.161116, -0.12025, 0.011969], [6.520615, 3.955981, 1.915507], [6.534641, 6.673568, 1.948759], [3.802886, 1.223043, 1.951554], [6.521895, -1.467927, 1.951375], [3.788409, 6.673222, 1.950165], [7.87022, 5.294631, 3.784599], [5.165453, -0.12391, 4.091917], [10.609814, 5.332976, 3.787925], [5.180456, 5.305298, 3.783632], [2.426715, -0.115601, 3.787352], [3.306344, -0.395839, 13.653809], [8.177767, 6.158678, 13.658046], [4.943646, 1.76709, 13.608633], [4.324497, 5.594266, 13.655632], [6.525883, 3.965852, 13.944111], [5.191406, -0.108014, 11.781251], [7.362219, -1.717456, 11.825731], [4.075314, 7.50307, 11.826794], [6.281006, 5.829241, 11.829935], [3.01724, 1.499316, 11.824493], [4.374547, 5.594949, 9.896929], [6.537528, 3.931839, 9.909148], [3.259544, -0.418659, 9.890662], [8.177276, 6.106535, 9.889966], [4.91401, 1.791111, 9.906635], [6.275926, 5.850232, 7.95886], [8.424661, 4.214104, 7.954534], [5.175678, -0.118186, 7.994197], [7.353187, -1.747386, 7.960946], [4.07929, 7.49847, 7.957301], [8.172062, 6.1539, 6.117978], [4.897805, 1.755671, 6.125342], [4.330356, 5.595174, 6.126886], [6.526887, 3.95839, 5.829987], [3.293602, -0.408134, 6.126782]]}}], "run_times": ["r²SCAN equation of state in the DFT code (1 atoms): 7 s on 16 vCPUs (AMD EPYC).", "vibrations with the learned potential PET-OMat (108 atoms): 88 s on 16 vCPUs (AMD EPYC).", "search for sites, and vibrations, with the learned potential PET-OMat, 4 runs (88 to 108 atoms): 118 to 293 s each on 16 vCPUs (AMD EPYC, Intel Xeon).", "r²SCAN relaxation, 12 runs (88 to 108 atoms): 32 to 471 s each on 16 vCPUs (AMD EPYC, Intel Xeon).", "search for the boundary's structure with the learned potential PET-OMat, 3 runs (88 to 100 atoms): 63 to 69 s each on 16 vCPUs (AMD EPYC)."]}